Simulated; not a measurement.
{"material": "Sn in Ag at 500 K", "family": "solutes at the grain boundaries of a chip's metals", "design": {"metal": "Ag", "solute": "Sn", "kelvin": 500}, "subject": "A solute's segregation to high-angle grain boundaries of a metal", "method": "The DFT code: r²SCAN with PAW at 420 eV and Gaussian smearing of 0.2 eV, extrapolated to none, with spin where the host is Ni, and a starting spin on solutes that may keep one. One solute lies in a cube of 108 atoms, or at one of three high-angle boundaries in a periodic bicrystal of 88 to 100. The learned potential PET-OMat (or PET-MAD, for O and F in Ni) picks up to four sites at each, and DFT relaxes them. The boundaries' widths, the harmonic vibrations and the thermal expansion come from such a potential. White and Coghlan's isotherm combines the sites. Each energy is corrected, from DFT's stress, for the strain that the cell would release if the grain could swell or the boundary widen. The boundary's stiffness is the potential's.", "check_against_measurements": {"summary": "Fourteen pairs, eleven in Cu or Ni and one each in Al, Pt and Nb, were compared with tracer diffusion, Auger spectra, microanalysis and boundary energies (among them Divinski and co-workers' on Ag, Bi, Ge and Ni in Cu), whose methods can differ by 0.3 eV, and by 0.9 for Fe in Cu. The change between two solutes, which was tested only in Cu and Ni, was 0.28 eV off, against 0.46 for predicting no change (in Cu alone, 0.27 against 0.34), with 17 of 18 large changes in the right direction, and our values were on average 0.2 eV too strong, and up to 0.5, or 0.7 for Co in Nb, a metal that isn't offered because one of our boundaries in it is unsound. The measured values were about 0.6 of ours, so the error grows with the strength, and none stronger than −1.1 eV was checked outside Fe. In Fe, which isn't offered, ten pairs did worse than predicting no change (0.55 against 0.35). Six more pairs, whose measurements are probably only bounds, came out 0.2 to 0.7 eV stronger than those, and nothing checks a solute in Ag, the deepest site or the added volume. The clean boundaries' energies, which the reports print, failed a check against hot metals (0.92 J/m² in Cu, against 0.63).", "properties": {"free energy of segregation to the boundaries": {"bar": "missed, with an error in a change of 0.28 eV on the fourteen pairs that we picked after seeing the measurements and before calculating, which is just at the bar and beats the 0.46 of predicting no change, and of 0.47 eV, with 12 of 18 large changes in the right direction, under the rules as first written, where predicting no change gives 0.39", "least_change_taken_as_resolved": "0.55 eV"}}, "failed": {"a clean boundary's energy": "an error in a change of 0.60 in the logarithm, against a bar of 0.30 and 0.50 for predicting no change"}}, "limits": "Three ordered boundaries stand for a polycrystal's. The sites fill independently, so solutes neither attract nor repel one another, beyond their own images 7 to 10 Å away. Whether the solute would dissolve or precipitate isn't tested. A site is set aside if the boundary rebuilds around it and stays so without the solute. In the small cell one grain can slide about 1 Å towards a solute. Such sites are kept, and their number is rough. A solute with no preference comes out near −0.05 eV, since the sites that are counted can make several monolayers. A solute with spin starts from one state in each cell, and no lower one is sought. In test cells of non-magnetic metals, of which only Cu's had a grain boundary, other starts lowered none by more than 0.13 eV, except Co in Au (0.7 eV).", "values": [{"property": "volume that one dissolved atom adds", "value": 5.849, "unit": "Å³"}, {"property": "free energy of segregation to the boundaries", "value": -0.156, "unit": "eV"}, {"property": "segregation energy at the deepest site that was calculated", "value": -0.277, "unit": "eV"}], "free_energy_of_segregation_eV_by_kelvin": {"400": -0.173, "500": -0.156, "600": -0.141, "700": -0.127, "800": -0.116, "900": -0.109}, "report": "Ag is fcc here, with a = 4.105 Å and a bulk modulus of 102 GPa.\nIn the grain, Sn (in place of one Ag, 12 neighbours at 2.95 Å and the next at 4.12) changes the volume by +5.85 Å³, or +34% of one Ag atom's. The learned potential PET-OMat relaxed that cell, and r²SCAN's forces on it were too small to ask for a further step.\nThe energy to move one Sn from the grain to each site, without vibrations, so that a negative one attracts it. The learned potential PET-OMat picked and first relaxed these sites, and r²SCAN in the DFT code relaxed them further wherever its forces asked for that. A site's number names a place in that clean boundary, and is the same for every solute in this metal. Its count can take in other sites that are nearly alike.\n  Σ5(210) tilt, clean 0.58 J/m² at 0 K:\n    -0.28 eV, counted as 5.3 sites/nm² (in place of one Ag, 0.0 Å from site 3, 12 neighbours at 3.02–3.13 Å and the next at 4.10)\n    -0.27 eV, counted as 10.6 sites/nm² (in place of one Ag, 0.1 Å from site 1, with like sites only 2.62 Å apart, 10 neighbours at 2.63–3.14 Å and the next at 3.96)\n    -0.15 eV, counted as 10.6 sites/nm² (in place of one Ag, 0.2 Å from site 2, 11 neighbours at 2.83–3.17 Å and the next at 3.70)\n    +0.10 eV, counted as 5.3 sites/nm² (interstitial, 10 neighbours at 2.64–3.08 Å and the next at 3.72)\n  Σ9(221) tilt, clean 0.45 J/m² at 0 K:\n    -0.00 eV, counted as 7.9 sites/nm² (in place of one Ag, 0.0 Å from site 1, with like sites only 2.90 Å apart, 10 neighbours at 2.77–2.94 Å and the next at 3.99)\n    -0.00 eV, counted as 7.9 sites/nm² (in place of one Ag, 0.1 Å from site 4, with like sites only 2.90 Å apart, 11 neighbours at 2.87–3.02 Å and the next at 3.56)\n    +0.01 eV, counted as 7.9 sites/nm² (in place of one Ag, 0.1 Å from site 7, with like sites only 2.90 Å apart, 11 neighbours at 2.87–3.00 Å and the next at 4.05)\n  Σ5(100) twist, clean 0.47 J/m² at 0 K:\n    -0.26 eV, counted as 4.7 sites/nm² (in place of one Ag, 0.0 Å from site 2, 12 neighbours at 3.02–3.08 Å and the next at 4.03)\n    -0.23 eV, counted as 19.0 sites/nm² (in place of one Ag, 0.1 Å from site 1, with like sites only 2.71 Å apart, 10 neighbours at 2.72–3.08 Å and the next at 3.68)\n    -0.02 eV, counted as 19.0 sites/nm² (in place of one Ag, 0.0 Å from site 3, with like sites only 2.85 Å apart, 12 neighbours at 2.87–3.08 Å and the next at 4.03)\n    +0.30 eV, counted as 4.7 sites/nm² (interstitial, with the grains slid, 11 neighbours at 2.65–3.45 Å and the next at 3.97)\nTo the three boundaries together, at 500 K and a quarter of a monolayer, the free energy of segregation is -0.16 eV. It would be -0.25 without the vibrations and thermal expansion, which are the learned potential's, on the structures that it relaxed.", "cells": [{"cell": "clean grain", "dft_version": "0.2.0", "k_mesh": [6, 6, 6], "energy_eV": -821225.5032094361, "stress_GPa": [[0.0319, -0.0, 0.0], [-0.0, 0.0319, -0.0], [0.0, -0.0, 0.0319]], "total_site_moment_bohr_magnetons": 0.0, "start_made_by": "the ideal lattice", "start_angstrom": {"symbols": ["Ag", "Ag", "Ag", "Ag", "Ag", "Ag", "Ag", "Ag", "Ag", "Ag", "Ag", "Ag", "Ag", "Ag", "Ag", "Ag", "Ag", "Ag", "Ag", "Ag", "Ag", "Ag", "Ag", "Ag", "Ag", "Ag", "Ag", "Ag", "Ag", "Ag", "Ag", "Ag", "Ag", "Ag", "Ag", "Ag", "Ag", "Ag", "Ag", "Ag", "Ag", "Ag", "Ag", "Ag", "Ag", "Ag", "Ag", "Ag", "Ag", "Ag", "Ag", "Ag", "Ag", "Ag", "Ag", "Ag", "Ag", "Ag", "Ag", "Ag", "Ag", "Ag", "Ag", "Ag", "Ag", "Ag", "Ag", "Ag", "Ag", "Ag", "Ag", "Ag", "Ag", "Ag", "Ag", "Ag", "Ag", "Ag", "Ag", "Ag", "Ag", "Ag", "Ag", "Ag", "Ag", "Ag", "Ag", "Ag", "Ag", "Ag", "Ag", "Ag", "Ag", "Ag", "Ag", "Ag", "Ag", "Ag", "Ag", "Ag", "Ag", "Ag", "Ag", "Ag", "Ag", "Ag", "Ag", "Ag"], "cell": [[12.3144, 0.0, 0.0], [0.0, 12.3144, 0.0], [0.0, 0.0, 12.3144]], "positions": [[0.0, 0.0, 0.0], [0.0, 2.0524, 2.0524], [2.0524, 0.0, 2.0524], [2.0524, 2.0524, 0.0], [0.0, 0.0, 4.1048], [0.0, 2.0524, 6.1572], [2.0524, 0.0, 6.1572], [2.0524, 2.0524, 4.1048], [0.0, 0.0, 8.2096], [0.0, 2.0524, 10.262], [2.0524, 0.0, 10.262], [2.0524, 2.0524, 8.2096], [0.0, 4.1048, 0.0], [0.0, 6.1572, 2.0524], [2.0524, 4.1048, 2.0524], [2.0524, 6.1572, 0.0], [0.0, 4.1048, 4.1048], [0.0, 6.1572, 6.1572], [2.0524, 4.1048, 6.1572], [2.0524, 6.1572, 4.1048], [0.0, 4.1048, 8.2096], [0.0, 6.1572, 10.262], [2.0524, 4.1048, 10.262], [2.0524, 6.1572, 8.2096], [0.0, 8.2096, 0.0], [0.0, 10.262, 2.0524], [2.0524, 8.2096, 2.0524], [2.0524, 10.262, 0.0], [0.0, 8.2096, 4.1048], [0.0, 10.262, 6.1572], [2.0524, 8.2096, 6.1572], [2.0524, 10.262, 4.1048], [0.0, 8.2096, 8.2096], [0.0, 10.262, 10.262], [2.0524, 8.2096, 10.262], [2.0524, 10.262, 8.2096], [4.1048, 0.0, 0.0], [4.1048, 2.0524, 2.0524], [6.1572, 0.0, 2.0524], [6.1572, 2.0524, 0.0], [4.1048, 0.0, 4.1048], [4.1048, 2.0524, 6.1572], [6.1572, 0.0, 6.1572], [6.1572, 2.0524, 4.1048], [4.1048, 0.0, 8.2096], [4.1048, 2.0524, 10.262], [6.1572, 0.0, 10.262], [6.1572, 2.0524, 8.2096], [4.1048, 4.1048, 0.0], [4.1048, 6.1572, 2.0524], [6.1572, 4.1048, 2.0524], [6.1572, 6.1572, 0.0], [4.1048, 4.1048, 4.1048], [4.1048, 6.1572, 6.1572], [6.1572, 4.1048, 6.1572], [6.1572, 6.1572, 4.1048], [4.1048, 4.1048, 8.2096], [4.1048, 6.1572, 10.262], [6.1572, 4.1048, 10.262], [6.1572, 6.1572, 8.2096], [4.1048, 8.2096, 0.0], [4.1048, 10.262, 2.0524], [6.1572, 8.2096, 2.0524], [6.1572, 10.262, 0.0], [4.1048, 8.2096, 4.1048], [4.1048, 10.262, 6.1572], [6.1572, 8.2096, 6.1572], [6.1572, 10.262, 4.1048], [4.1048, 8.2096, 8.2096], [4.1048, 10.262, 10.262], [6.1572, 8.2096, 10.262], [6.1572, 10.262, 8.2096], [8.2096, 0.0, 0.0], [8.2096, 2.0524, 2.0524], [10.262, 0.0, 2.0524], [10.262, 2.0524, 0.0], [8.2096, 0.0, 4.1048], [8.2096, 2.0524, 6.1572], [10.262, 0.0, 6.1572], [10.262, 2.0524, 4.1048], [8.2096, 0.0, 8.2096], [8.2096, 2.0524, 10.262], [10.262, 0.0, 10.262], [10.262, 2.0524, 8.2096], [8.2096, 4.1048, 0.0], [8.2096, 6.1572, 2.0524], [10.262, 4.1048, 2.0524], [10.262, 6.1572, 0.0], [8.2096, 4.1048, 4.1048], [8.2096, 6.1572, 6.1572], [10.262, 4.1048, 6.1572], [10.262, 6.1572, 4.1048], [8.2096, 4.1048, 8.2096], [8.2096, 6.1572, 10.262], [10.262, 4.1048, 10.262], [10.262, 6.1572, 8.2096], [8.2096, 8.2096, 0.0], [8.2096, 10.262, 2.0524], [10.262, 8.2096, 2.0524], [10.262, 10.262, 0.0], [8.2096, 8.2096, 4.1048], [8.2096, 10.262, 6.1572], [10.262, 8.2096, 6.1572], [10.262, 10.262, 4.1048], [8.2096, 8.2096, 8.2096], [8.2096, 10.262, 10.262], [10.262, 8.2096, 10.262], [10.262, 10.262, 8.2096]]}, "relaxed_by_dft_angstrom": {"symbols": ["Ag", "Ag", "Ag", "Ag", "Ag", "Ag", "Ag", "Ag", "Ag", "Ag", "Ag", "Ag", "Ag", "Ag", "Ag", "Ag", "Ag", "Ag", "Ag", "Ag", "Ag", "Ag", "Ag", "Ag", "Ag", "Ag", "Ag", "Ag", "Ag", "Ag", "Ag", "Ag", "Ag", "Ag", "Ag", "Ag", "Ag", "Ag", "Ag", "Ag", "Ag", "Ag", "Ag", "Ag", "Ag", "Ag", "Ag", "Ag", "Ag", "Ag", "Ag", "Ag", "Ag", "Ag", "Ag", "Ag", "Ag", "Ag", "Ag", "Ag", "Ag", "Ag", "Ag", "Ag", "Ag", "Ag", "Ag", "Ag", "Ag", "Ag", "Ag", "Ag", "Ag", "Ag", "Ag", "Ag", "Ag", "Ag", "Ag", "Ag", "Ag", "Ag", "Ag", "Ag", "Ag", "Ag", "Ag", "Ag", "Ag", "Ag", "Ag", "Ag", "Ag", "Ag", "Ag", "Ag", "Ag", "Ag", "Ag", "Ag", "Ag", "Ag", "Ag", "Ag", "Ag", "Ag", "Ag", "Ag"], "cell": [[12.3144, 0.0, 0.0], [0.0, 12.3144, 0.0], [0.0, 0.0, 12.3144]], "positions": [[0.0, 0.0, 0.0], [0.0, 2.0524, 2.0524], [2.0524, 0.0, 2.0524], [2.0524, 2.0524, 0.0], [0.0, 0.0, 4.1048], [0.0, 2.0524, 6.1572], [2.0524, 0.0, 6.1572], [2.0524, 2.0524, 4.1048], [0.0, 0.0, 8.2096], [0.0, 2.0524, 10.262], [2.0524, 0.0, 10.262], [2.0524, 2.0524, 8.2096], [0.0, 4.1048, 0.0], [0.0, 6.1572, 2.0524], [2.0524, 4.1048, 2.0524], [2.0524, 6.1572, 0.0], [0.0, 4.1048, 4.1048], [0.0, 6.1572, 6.1572], [2.0524, 4.1048, 6.1572], [2.0524, 6.1572, 4.1048], [0.0, 4.1048, 8.2096], [0.0, 6.1572, 10.262], [2.0524, 4.1048, 10.262], [2.0524, 6.1572, 8.2096], [0.0, 8.2096, 0.0], [0.0, 10.262, 2.0524], [2.0524, 8.2096, 2.0524], [2.0524, 10.262, 0.0], [0.0, 8.2096, 4.1048], [0.0, 10.262, 6.1572], [2.0524, 8.2096, 6.1572], [2.0524, 10.262, 4.1048], [0.0, 8.2096, 8.2096], [0.0, 10.262, 10.262], [2.0524, 8.2096, 10.262], [2.0524, 10.262, 8.2096], [4.1048, 0.0, 0.0], [4.1048, 2.0524, 2.0524], [6.1572, 0.0, 2.0524], [6.1572, 2.0524, 0.0], [4.1048, 0.0, 4.1048], [4.1048, 2.0524, 6.1572], [6.1572, 0.0, 6.1572], [6.1572, 2.0524, 4.1048], [4.1048, 0.0, 8.2096], [4.1048, 2.0524, 10.262], [6.1572, 0.0, 10.262], [6.1572, 2.0524, 8.2096], [4.1048, 4.1048, 0.0], [4.1048, 6.1572, 2.0524], [6.1572, 4.1048, 2.0524], [6.1572, 6.1572, 0.0], [4.1048, 4.1048, 4.1048], [4.1048, 6.1572, 6.1572], [6.1572, 4.1048, 6.1572], [6.1572, 6.1572, 4.1048], [4.1048, 4.1048, 8.2096], [4.1048, 6.1572, 10.262], [6.1572, 4.1048, 10.262], [6.1572, 6.1572, 8.2096], [4.1048, 8.2096, 0.0], [4.1048, 10.262, 2.0524], [6.1572, 8.2096, 2.0524], [6.1572, 10.262, 0.0], [4.1048, 8.2096, 4.1048], [4.1048, 10.262, 6.1572], [6.1572, 8.2096, 6.1572], [6.1572, 10.262, 4.1048], [4.1048, 8.2096, 8.2096], [4.1048, 10.262, 10.262], [6.1572, 8.2096, 10.262], [6.1572, 10.262, 8.2096], [8.2096, 0.0, 0.0], [8.2096, 2.0524, 2.0524], [10.262, 0.0, 2.0524], [10.262, 2.0524, 0.0], [8.2096, 0.0, 4.1048], [8.2096, 2.0524, 6.1572], [10.262, 0.0, 6.1572], [10.262, 2.0524, 4.1048], [8.2096, 0.0, 8.2096], [8.2096, 2.0524, 10.262], [10.262, 0.0, 10.262], [10.262, 2.0524, 8.2096], [8.2096, 4.1048, 0.0], [8.2096, 6.1572, 2.0524], [10.262, 4.1048, 2.0524], [10.262, 6.1572, 0.0], [8.2096, 4.1048, 4.1048], [8.2096, 6.1572, 6.1572], [10.262, 4.1048, 6.1572], [10.262, 6.1572, 4.1048], [8.2096, 4.1048, 8.2096], [8.2096, 6.1572, 10.262], [10.262, 4.1048, 10.262], [10.262, 6.1572, 8.2096], [8.2096, 8.2096, 0.0], [8.2096, 10.262, 2.0524], [10.262, 8.2096, 2.0524], [10.262, 10.262, 0.0], [8.2096, 8.2096, 4.1048], [8.2096, 10.262, 6.1572], [10.262, 8.2096, 6.1572], [10.262, 10.262, 4.1048], [8.2096, 8.2096, 8.2096], [8.2096, 10.262, 10.262], [10.262, 8.2096, 10.262], [10.262, 10.262, 8.2096]]}}, {"cell": "grain with one Sn", "site": "in place of one Ag, 12 neighbours at 2.95 Å and the next at 4.12", "energy_from_the_grain_eV": 0.0, "k_mesh": [6, 6, 6], "energy_eV": -819660.1039895291, "stress_GPa": [[-0.2882, -0.0, -0.0], [-0.0, -0.2882, -0.0], [-0.0, -0.0, -0.2882]], "total_site_moment_bohr_magnetons": 0.0, "start_made_by": "relaxation in the learned potential PET-OMat", "start_angstrom": {"symbols": ["Sn", "Ag", "Ag", "Ag", "Ag", "Ag", "Ag", "Ag", "Ag", "Ag", "Ag", "Ag", "Ag", "Ag", "Ag", "Ag", "Ag", "Ag", "Ag", "Ag", "Ag", "Ag", "Ag", "Ag", "Ag", "Ag", "Ag", "Ag", "Ag", "Ag", "Ag", "Ag", "Ag", "Ag", "Ag", "Ag", "Ag", "Ag", "Ag", "Ag", "Ag", "Ag", "Ag", "Ag", "Ag", "Ag", "Ag", "Ag", "Ag", "Ag", "Ag", "Ag", "Ag", "Ag", "Ag", "Ag", "Ag", "Ag", "Ag", "Ag", "Ag", "Ag", "Ag", "Ag", "Ag", "Ag", "Ag", "Ag", "Ag", "Ag", "Ag", "Ag", "Ag", "Ag", "Ag", "Ag", "Ag", "Ag", "Ag", "Ag", "Ag", "Ag", "Ag", "Ag", "Ag", "Ag", "Ag", "Ag", "Ag", "Ag", "Ag", "Ag", "Ag", "Ag", "Ag", "Ag", "Ag", "Ag", "Ag", "Ag", "Ag", "Ag", "Ag", "Ag", "Ag", "Ag", "Ag", "Ag"], "cell": [[12.3144, 0.0, 0.0], [0.0, 12.3144, 0.0], [0.0, 0.0, 12.3144]], "positions": [[0.001141, 0.002503, 0.005775], [0.001141, 2.085162, 2.088434], [2.0838, 0.002503, 2.088434], [2.0838, 2.085162, 0.005775], [0.001141, 0.002503, 4.126192], [0.001141, 2.059033, 6.162975], [2.057672, 0.002503, 6.162975], [2.059106, 2.060468, 4.119093], [0.001141, 0.002503, 8.199758], [0.001141, 2.085162, 10.237516], [2.0838, 0.002503, 10.237516], [2.059106, 2.060468, 8.206857], [0.001141, 4.12292, 0.005775], [0.001141, 6.159703, 2.062305], [2.059106, 4.115821, 2.06374], [2.057672, 6.159703, 0.005775], [0.001141, 4.113777, 4.117049], [0.001141, 6.159703, 6.162975], [2.055811, 4.110259, 6.162975], [2.055811, 6.159703, 4.113531], [0.001141, 4.113777, 8.208901], [0.001141, 6.159703, 10.263645], [2.059106, 4.115821, 10.26221], [2.055811, 6.159703, 8.212419], [0.001141, 8.196486, 0.005775], [0.001141, 10.234244, 2.088434], [2.059106, 8.203585, 2.06374], [2.0838, 10.234244, 0.005775], [0.001141, 8.205629, 4.117049], [0.001141, 10.260373, 6.162975], [2.055811, 8.209147, 6.162975], [2.059106, 10.258938, 4.119093], [0.001141, 8.205629, 8.208901], [0.001141, 10.234244, 10.237516], [2.059106, 8.203585, 10.26221], [2.059106, 10.258938, 8.206857], [4.121558, 0.002503, 0.005775], [4.114459, 2.060468, 2.06374], [6.158341, 0.002503, 2.062305], [6.158341, 2.059033, 0.005775], [4.112415, 0.002503, 4.117049], [4.108898, 2.057172, 6.162975], [6.158341, 0.002503, 6.162975], [6.158341, 2.057172, 4.113531], [4.112415, 0.002503, 8.208901], [4.114459, 2.060468, 10.26221], [6.158341, 0.002503, 10.263645], [6.158341, 2.057172, 8.212419], [4.112415, 4.113777, 0.005775], [4.108898, 6.159703, 2.060444], [6.158341, 4.110259, 2.060444], [6.158341, 6.159703, 0.005775], [4.108808, 4.11017, 4.113442], [4.107459, 6.159703, 6.162975], [6.158341, 4.108821, 6.162975], [6.158341, 6.159703, 4.112093], [4.108808, 4.11017, 8.212509], [4.108898, 6.159703, 10.265506], [6.158341, 4.110259, 10.265506], [6.158341, 6.159703, 8.213857], [4.112415, 8.205629, 0.005775], [4.114459, 10.258938, 2.06374], [6.158341, 8.209147, 2.060444], [6.158341, 10.260373, 0.005775], [4.108808, 8.209237, 4.113442], [4.108898, 10.262234, 6.162975], [6.158341, 8.210585, 6.162975], [6.158341, 10.262234, 4.113531], [4.108808, 8.209237, 8.212509], [4.114459, 10.258938, 10.26221], [6.158341, 8.209147, 10.265506], [6.158341, 10.262234, 8.212419], [8.195125, 0.002503, 0.005775], [8.202224, 2.060468, 2.06374], [10.232883, 0.002503, 2.088434], [10.232883, 2.085162, 0.005775], [8.204268, 0.002503, 4.117049], [8.207785, 2.057172, 6.162975], [10.259011, 0.002503, 6.162975], [10.257576, 2.060468, 4.119093], [8.204268, 0.002503, 8.208901], [8.202224, 2.060468, 10.26221], [10.232883, 0.002503, 10.237516], [10.257576, 2.060468, 8.206857], [8.204268, 4.113777, 0.005775], [8.207785, 6.159703, 2.060444], [10.257576, 4.115821, 2.06374], [10.259011, 6.159703, 0.005775], [8.207875, 4.11017, 4.113442], [8.209224, 6.159703, 6.162975], [10.260872, 4.110259, 6.162975], [10.260872, 6.159703, 4.113531], [8.207875, 4.11017, 8.212509], [8.207785, 6.159703, 10.265506], [10.257576, 4.115821, 10.26221], [10.260872, 6.159703, 8.212419], [8.204268, 8.205629, 0.005775], [8.202224, 10.258938, 2.06374], [10.257576, 8.203585, 2.06374], [10.232883, 10.234244, 0.005775], [8.207875, 8.209237, 4.113442], [8.207785, 10.262234, 6.162975], [10.260872, 8.209147, 6.162975], [10.257576, 10.258938, 4.119093], [8.207875, 8.209237, 8.212509], [8.202224, 10.258938, 10.26221], [10.257576, 8.203585, 10.26221], [10.257576, 10.258938, 8.206857]]}, "relaxed_by_dft_angstrom": {"symbols": ["Sn", "Ag", "Ag", "Ag", "Ag", "Ag", "Ag", "Ag", "Ag", "Ag", "Ag", "Ag", "Ag", "Ag", "Ag", "Ag", "Ag", "Ag", "Ag", "Ag", "Ag", "Ag", "Ag", "Ag", "Ag", "Ag", "Ag", "Ag", "Ag", "Ag", "Ag", "Ag", "Ag", "Ag", "Ag", "Ag", "Ag", "Ag", "Ag", "Ag", "Ag", "Ag", "Ag", "Ag", "Ag", "Ag", "Ag", "Ag", "Ag", "Ag", "Ag", "Ag", "Ag", "Ag", "Ag", "Ag", "Ag", "Ag", "Ag", "Ag", "Ag", "Ag", "Ag", "Ag", "Ag", "Ag", "Ag", "Ag", "Ag", "Ag", "Ag", "Ag", "Ag", "Ag", "Ag", "Ag", "Ag", "Ag", "Ag", "Ag", "Ag", "Ag", "Ag", "Ag", "Ag", "Ag", "Ag", "Ag", "Ag", "Ag", "Ag", "Ag", "Ag", "Ag", "Ag", "Ag", "Ag", "Ag", "Ag", "Ag", "Ag", "Ag", "Ag", "Ag", "Ag", "Ag", "Ag", "Ag"], "cell": [[12.3144, 0.0, 0.0], [0.0, 12.3144, 0.0], [0.0, 0.0, 12.3144]], "positions": [[0.001141, 0.002503, 0.005775], [0.001141, 2.085162, 2.088434], [2.0838, 0.002503, 2.088434], [2.0838, 2.085162, 0.005775], [0.001141, 0.002503, 4.126192], [0.001141, 2.059033, 6.162975], [2.057671, 0.002503, 6.162975], [2.059106, 2.060468, 4.119093], [0.001141, 0.002503, 8.199758], [0.001141, 2.085162, 10.237516], [2.0838, 0.002503, 10.237516], [2.059106, 2.060468, 8.206857], [0.001141, 4.12292, 0.005775], [0.001141, 6.159703, 2.062305], [2.059106, 4.115821, 2.06374], [2.057671, 6.159703, 0.005775], [0.001141, 4.113777, 4.117049], [0.001141, 6.159703, 6.162975], [2.05581, 4.110259, 6.162975], [2.05581, 6.159703, 4.113531], [0.001141, 4.113777, 8.208901], [0.001141, 6.159703, 10.263645], [2.059106, 4.115821, 10.26221], [2.05581, 6.159703, 8.212419], [0.001141, 8.196486, 0.005775], [0.001141, 10.234244, 2.088434], [2.059106, 8.203585, 2.06374], [2.0838, 10.234244, 0.005775], [0.001141, 8.205629, 4.117049], [0.001141, 10.260373, 6.162975], [2.05581, 8.209147, 6.162975], [2.059106, 10.258938, 4.119093], [0.001141, 8.205629, 8.208901], [0.001141, 10.234244, 10.237516], [2.059106, 8.203585, 10.26221], [2.059106, 10.258938, 8.206857], [4.121558, 0.002503, 0.005775], [4.114459, 2.060468, 2.06374], [6.158341, 0.002503, 2.062305], [6.158341, 2.059033, 0.005775], [4.112415, 0.002503, 4.117049], [4.108897, 2.057172, 6.162975], [6.158341, 0.002503, 6.162975], [6.158341, 2.057172, 4.113531], [4.112415, 0.002503, 8.208901], [4.114459, 2.060468, 10.26221], [6.158341, 0.002503, 10.263645], [6.158341, 2.057172, 8.212419], [4.112415, 4.113777, 0.005775], [4.108897, 6.159703, 2.060444], [6.158341, 4.110259, 2.060444], [6.158341, 6.159703, 0.005775], [4.108808, 4.11017, 4.113442], [4.107459, 6.159703, 6.162975], [6.158341, 4.108821, 6.162975], [6.158341, 6.159703, 4.112093], [4.108808, 4.11017, 8.212509], [4.108897, 6.159703, 10.265506], [6.158341, 4.110259, 10.265506], [6.158341, 6.159703, 8.213857], [4.112415, 8.205629, 0.005775], [4.114459, 10.258938, 2.06374], [6.158341, 8.209147, 2.060444], [6.158341, 10.260373, 0.005775], [4.108808, 8.209237, 4.113442], [4.108897, 10.262234, 6.162975], [6.158341, 8.210585, 6.162975], [6.158341, 10.262234, 4.113531], [4.108808, 8.209237, 8.212509], [4.114459, 10.258938, 10.26221], [6.158341, 8.209147, 10.265506], [6.158341, 10.262234, 8.212419], [8.195124, 0.002503, 0.005775], [8.202223, 2.060468, 2.06374], [10.232882, 0.002503, 2.088434], [10.232882, 2.085162, 0.005775], [8.204267, 0.002503, 4.117049], [8.207785, 2.057172, 6.162975], [10.259011, 0.002503, 6.162975], [10.257576, 2.060468, 4.119093], [8.204267, 0.002503, 8.208901], [8.202223, 2.060468, 10.26221], [10.232882, 0.002503, 10.237516], [10.257576, 2.060468, 8.206857], [8.204267, 4.113777, 0.005775], [8.207785, 6.159703, 2.060444], [10.257576, 4.115821, 2.06374], [10.259011, 6.159703, 0.005775], [8.207875, 4.11017, 4.113442], [8.209223, 6.159703, 6.162975], [10.260872, 4.110259, 6.162975], [10.260872, 6.159703, 4.113531], [8.207875, 4.11017, 8.212509], [8.207785, 6.159703, 10.265506], [10.257576, 4.115821, 10.26221], [10.260872, 6.159703, 8.212419], [8.204267, 8.205629, 0.005775], [8.202223, 10.258938, 2.06374], [10.257576, 8.203585, 2.06374], [10.232882, 10.234244, 0.005775], [8.207875, 8.209237, 4.113442], [8.207785, 10.262234, 6.162975], [10.260872, 8.209147, 6.162975], [10.257576, 10.258938, 4.119093], [8.207875, 8.209237, 8.212509], [8.202223, 10.258938, 10.26221], [10.257576, 8.203585, 10.26221], [10.257576, 10.258938, 8.206857]]}}, {"cell": "clean Σ5(210) tilt boundary", "dft_version": "0.2.0", "k_mesh": [4, 4, 2], "energy_eV": -669141.2362920506, "stress_GPa": [[1.3057, 0.0132, -0.051], [0.0132, 1.2014, -0.0034], [-0.051, -0.0034, -0.1308]], "total_site_moment_bohr_magnetons": 0.0, "start_made_by": "relaxation in the learned potential PET-OMat", "start_angstrom": {"symbols": ["Ag", "Ag", "Ag", "Ag", "Ag", "Ag", "Ag", "Ag", "Ag", "Ag", "Ag", "Ag", "Ag", "Ag", "Ag", "Ag", "Ag", "Ag", "Ag", "Ag", "Ag", "Ag", "Ag", "Ag", "Ag", "Ag", "Ag", "Ag", "Ag", "Ag", "Ag", "Ag", "Ag", "Ag", "Ag", "Ag", "Ag", "Ag", "Ag", "Ag", "Ag", "Ag", "Ag", "Ag", "Ag", "Ag", "Ag", "Ag", "Ag", "Ag", "Ag", "Ag", "Ag", "Ag", "Ag", "Ag", "Ag", "Ag", "Ag", "Ag", "Ag", "Ag", "Ag", "Ag", "Ag", "Ag", "Ag", "Ag", "Ag", "Ag", "Ag", "Ag", "Ag", "Ag", "Ag", "Ag", "Ag", "Ag", "Ag", "Ag", "Ag", "Ag", "Ag", "Ag", "Ag", "Ag", "Ag", "Ag"], "cell": [[8.2096, 0.0, 0.0], [0.0, 9.178612, 0.0], [-2.086607, -0.99435, 21.018016]], "positions": [[4.089024, 8.256293, 16.627989], [6.142003, 0.903099, 17.234686], [4.088238, 2.681106, 18.264628], [4.086568, -0.025591, 19.234458], [6.138613, 1.785437, 20.091038], [6.138216, -0.969937, 21.029287], [2.067226, 1.858345, 0.949521], [4.119271, 3.669373, 1.806101], [4.117601, 0.962676, 2.775931], [2.063837, 2.740683, 3.805873], [2.064415, -0.023205, 4.41257], [4.09485, 1.889257, 15.314004], [6.152598, 3.696164, 14.006377], [2.047159, 0.931087, 13.394127], [4.10083, 2.707846, 12.372194], [4.102263, 0.012988, 11.399989], [2.05052, 1.821891, 10.520279], [4.103576, 3.630794, 9.64057], [4.10501, 0.935936, 8.668365], [6.158681, 2.712695, 7.646432], [2.053241, -0.052382, 7.034182], [4.11099, 1.754525, 5.726555], [6.141424, 3.666987, 16.627989], [-0.015197, 5.492405, 17.234686], [6.140638, 7.270412, 18.264628], [6.138968, 4.563715, 19.234458], [-0.018587, 6.374743, 20.091038], [-0.018984, 3.619369, 21.029287], [4.119626, 6.447651, 0.949521], [6.171671, 8.258678, 1.806101], [6.170001, 5.551982, 2.775931], [4.116237, 7.329989, 3.805873], [4.116815, 4.566101, 4.41257], [6.14725, 6.478562, 15.314004], [-0.004602, 8.28547, 14.006377], [4.099559, 5.520393, 13.394127], [6.15323, 7.297152, 12.372194], [6.154663, 4.602294, 11.399989], [4.10292, 6.411197, 10.520279], [6.155976, 8.2201, 9.64057], [6.15741, 5.525242, 8.668365], [0.001481, 7.302001, 7.646432], [4.105641, 4.536924, 7.034182], [6.16339, 6.343831, 5.726555], [-0.015776, 8.256293, 16.627989], [2.037203, 0.903099, 17.234686], [-0.016562, 2.681106, 18.264628], [-0.018232, -0.025591, 19.234458], [2.033813, 1.785437, 20.091038], [2.033416, -0.969937, 21.029287], [6.172026, 1.858345, 0.949521], [0.014471, 3.669373, 1.806101], [0.012801, 0.962676, 2.775931], [6.168637, 2.740683, 3.805873], [6.169215, -0.023205, 4.41257], [-0.00995, 1.889257, 15.314004], [2.047798, 3.696164, 14.006377], [6.151959, 0.931087, 13.394127], [-0.00397, 2.707846, 12.372194], [-0.002537, 0.012988, 11.399989], [6.15532, 1.821891, 10.520279], [-0.001224, 3.630794, 9.64057], [0.00021, 0.935936, 8.668365], [2.053881, 2.712695, 7.646432], [6.158041, -0.052382, 7.034182], [0.00619, 1.754525, 5.726555], [2.036624, 3.666987, 16.627989], [4.089603, 5.492405, 17.234686], [2.035838, 7.270412, 18.264628], [2.034168, 4.563715, 19.234458], [4.086213, 6.374743, 20.091038], [4.085816, 3.619369, 21.029287], [0.014826, 6.447651, 0.949521], [2.066871, 8.258678, 1.806101], [2.065201, 5.551982, 2.775931], [0.011437, 7.329989, 3.805873], [0.012015, 4.566101, 4.41257], [2.04245, 6.478562, 15.314004], [4.100198, 8.28547, 14.006377], [-0.005241, 5.520393, 13.394127], [2.04843, 7.297152, 12.372194], [2.049863, 4.602294, 11.399989], [-0.00188, 6.411197, 10.520279], [2.051176, 8.2201, 9.64057], [2.05261, 5.525242, 8.668365], [4.106281, 7.302001, 7.646432], [0.000841, 4.536924, 7.034182], [2.05859, 6.343831, 5.726555]]}, "relaxed_by_dft_angstrom": {"symbols": ["Ag", "Ag", "Ag", "Ag", "Ag", "Ag", "Ag", "Ag", "Ag", "Ag", "Ag", "Ag", "Ag", "Ag", "Ag", "Ag", "Ag", "Ag", "Ag", "Ag", "Ag", "Ag", "Ag", "Ag", "Ag", "Ag", "Ag", "Ag", "Ag", "Ag", "Ag", "Ag", "Ag", "Ag", "Ag", "Ag", "Ag", "Ag", "Ag", "Ag", "Ag", "Ag", "Ag", "Ag", "Ag", "Ag", "Ag", "Ag", "Ag", "Ag", "Ag", "Ag", "Ag", "Ag", "Ag", "Ag", "Ag", "Ag", "Ag", "Ag", "Ag", "Ag", "Ag", "Ag", "Ag", "Ag", "Ag", "Ag", "Ag", "Ag", "Ag", "Ag", "Ag", "Ag", "Ag", "Ag", "Ag", "Ag", "Ag", "Ag", "Ag", "Ag", "Ag", "Ag", "Ag", "Ag", "Ag", "Ag"], "cell": [[8.2096, 0.0, 0.0], [0.0, 9.178612, 0.0], [-2.086607, -0.99435, 21.018016]], "positions": [[4.089024, 8.256293, 16.627989], [6.142003, 0.903099, 17.234686], [4.088238, 2.681106, 18.264628], [4.086568, -0.025591, 19.234458], [6.138613, 1.785437, 20.091038], [6.138216, -0.969937, 21.029287], [2.067226, 1.858345, 0.949521], [4.119271, 3.669373, 1.806101], [4.117601, 0.962676, 2.775931], [2.063837, 2.740683, 3.805873], [2.064415, -0.023205, 4.41257], [4.09485, 1.889257, 15.314004], [6.152598, 3.696164, 14.006377], [2.047159, 0.931087, 13.394127], [4.10083, 2.707846, 12.372194], [4.102263, 0.012988, 11.399989], [2.05052, 1.821891, 10.520279], [4.103576, 3.630794, 9.64057], [4.10501, 0.935936, 8.668365], [6.158681, 2.712695, 7.646432], [2.053241, -0.052382, 7.034182], [4.11099, 1.754525, 5.726555], [6.141424, 3.666987, 16.627989], [-0.015197, 5.492405, 17.234686], [6.140638, 7.270412, 18.264628], [6.138968, 4.563715, 19.234458], [-0.018587, 6.374743, 20.091038], [-0.018984, 3.619369, 21.029287], [4.119626, 6.447651, 0.949521], [6.171671, 8.258679, 1.806101], [6.170001, 5.551982, 2.775931], [4.116237, 7.329989, 3.805873], [4.116815, 4.566101, 4.41257], [6.14725, 6.478563, 15.314004], [-0.004602, 8.28547, 14.006377], [4.099559, 5.520393, 13.394127], [6.15323, 7.297152, 12.372194], [6.154663, 4.602294, 11.399989], [4.10292, 6.411197, 10.520279], [6.155976, 8.2201, 9.64057], [6.15741, 5.525242, 8.668365], [0.001481, 7.302001, 7.646432], [4.105641, 4.536924, 7.034182], [6.16339, 6.343831, 5.726555], [-0.015776, 8.256293, 16.627989], [2.037203, 0.903099, 17.234686], [-0.016562, 2.681106, 18.264628], [-0.018232, -0.025591, 19.234458], [2.033813, 1.785437, 20.091038], [2.033416, -0.969937, 21.029287], [6.172026, 1.858345, 0.949521], [0.014471, 3.669373, 1.806101], [0.012801, 0.962676, 2.775931], [6.168637, 2.740683, 3.805873], [6.169215, -0.023205, 4.41257], [-0.00995, 1.889257, 15.314004], [2.047798, 3.696164, 14.006377], [6.151959, 0.931087, 13.394127], [-0.00397, 2.707846, 12.372194], [-0.002537, 0.012988, 11.399989], [6.15532, 1.821891, 10.520279], [-0.001224, 3.630794, 9.64057], [0.00021, 0.935936, 8.668365], [2.053881, 2.712695, 7.646432], [6.158041, -0.052382, 7.034182], [0.00619, 1.754525, 5.726555], [2.036624, 3.666987, 16.627989], [4.089603, 5.492405, 17.234686], [2.035838, 7.270412, 18.264628], [2.034168, 4.563715, 19.234458], [4.086213, 6.374743, 20.091038], [4.085816, 3.619369, 21.029287], [0.014826, 6.447651, 0.949521], [2.066871, 8.258679, 1.806101], [2.065201, 5.551982, 2.775931], [0.011437, 7.329989, 3.805873], [0.012015, 4.566101, 4.41257], [2.04245, 6.478563, 15.314004], [4.100198, 8.28547, 14.006377], [-0.005241, 5.520393, 13.394127], [2.04843, 7.297152, 12.372194], [2.049863, 4.602294, 11.399989], [-0.00188, 6.411197, 10.520279], [2.051176, 8.2201, 9.64057], [2.05261, 5.525242, 8.668365], [4.106281, 7.302001, 7.646432], [0.000841, 4.536924, 7.034182], [2.05859, 6.343831, 5.726555]]}}, {"cell": "Σ5(210) tilt boundary with one Sn", "site": "in place of one Ag, 0.0 Å from site 3, 12 neighbours at 3.02–3.13 Å and the next at 4.10", "energy_from_the_grain_eV": -0.277, "k_mesh": [4, 4, 2], "energy_eV": -667576.1157470141, "stress_GPa": [[1.0211, 0.0111, -0.0322], [0.0111, 0.8953, -0.0175], [-0.0322, -0.0175, -0.4134]], "total_site_moment_bohr_magnetons": 0.0, "start_made_by": "relaxation in the learned potential PET-OMat", "start_angstrom": {"symbols": ["Ag", "Ag", "Ag", "Ag", "Ag", "Ag", "Ag", "Ag", "Ag", "Ag", "Ag", "Ag", "Ag", "Ag", "Ag", "Ag", "Ag", "Ag", "Ag", "Ag", "Ag", "Ag", "Ag", "Ag", "Ag", "Ag", "Ag", "Ag", "Ag", "Ag", "Ag", "Ag", "Ag", "Ag", "Ag", "Ag", "Ag", "Ag", "Ag", "Ag", "Ag", "Ag", "Ag", "Ag", "Ag", "Ag", "Ag", "Ag", "Ag", "Ag", "Ag", "Ag", "Ag", "Ag", "Ag", "Sn", "Ag", "Ag", "Ag", "Ag", "Ag", "Ag", "Ag", "Ag", "Ag", "Ag", "Ag", "Ag", "Ag", "Ag", "Ag", "Ag", "Ag", "Ag", "Ag", "Ag", "Ag", "Ag", "Ag", "Ag", "Ag", "Ag", "Ag", "Ag", "Ag", "Ag", "Ag", "Ag"], "cell": [[8.2096, 0.0, 0.0], [0.0, 9.178612, 0.0], [-2.086607, -0.99435, 21.018016]], "positions": [[4.086233, 8.245483, 16.633546], [6.111977, 0.888029, 17.301913], [4.086333, 2.690602, 18.30776], [4.085559, -0.033343, 19.25147], [6.135839, 1.78807, 20.121057], [6.137041, -0.969641, 21.039624], [2.065623, 1.863915, 0.964757], [4.118037, 3.675954, 1.82172], [4.116815, 0.970217, 2.782918], [2.063002, 2.750664, 3.816883], [2.064306, -0.012432, 4.416591], [4.094853, 1.856364, 15.320324], [6.124203, 3.702984, 14.002599], [2.078712, 0.918505, 13.339134], [4.103259, 2.716327, 12.342237], [4.10485, 0.005431, 11.39082], [2.053833, 1.824694, 10.500589], [4.105117, 3.63484, 9.624681], [4.105521, 0.938508, 8.664162], [6.158321, 2.720478, 7.635675], [2.052596, -0.046439, 7.035639], [4.1115, 1.757895, 5.727969], [6.108804, 3.669979, 16.64484], [-0.017856, 5.482806, 17.235401], [6.139939, 7.260178, 18.276734], [6.133685, 4.567725, 19.25684], [-0.019465, 6.373428, 20.099943], [-0.020496, 3.628051, 21.056754], [4.117654, 6.455498, 0.96737], [6.169958, 8.265877, 1.817368], [6.169882, 5.564659, 2.791249], [4.115597, 7.341442, 3.819987], [4.116925, 4.57617, 4.418119], [6.140554, 6.474046, 15.318683], [-0.001892, 8.270013, 14.004698], [4.101957, 5.525079, 13.384059], [6.157624, 7.287814, 12.37016], [6.152305, 4.604934, 11.391129], [4.104926, 6.413049, 10.512704], [6.159516, 8.220257, 9.639273], [6.158957, 5.531266, 8.665536], [0.002328, 7.309096, 7.650068], [4.105528, 4.54897, 7.03338], [6.16447, 6.353421, 5.732649], [-0.018175, 8.237884, 16.640546], [2.061703, 0.888793, 17.300013], [-0.018779, 2.701689, 18.321669], [-0.019573, -0.029603, 19.254749], [2.034314, 1.787602, 20.119477], [2.031934, -0.969158, 21.040068], [6.170509, 1.861162, 0.963904], [0.013318, 3.676305, 1.822813], [0.0122, 0.969707, 2.783078], [6.168436, 2.7507, 3.815048], [6.168298, -0.011554, 4.418264], [-0.011519, 1.926305, 15.317547], [2.081716, 3.701937, 14.003718], [6.125525, 0.919083, 13.341366], [-0.001252, 2.726826, 12.331815], [-0.000807, 0.010128, 11.390402], [6.155506, 1.82457, 10.500741], [0.000763, 3.636756, 9.628861], [0.001403, 0.943193, 8.66328], [2.05531, 2.720271, 7.635007], [6.159593, -0.046784, 7.037201], [0.00657, 1.760213, 5.727063], [2.063414, 3.670421, 16.645838], [4.086654, 5.49507, 17.255123], [2.032822, 7.260643, 18.277269], [2.036745, 4.567431, 19.256494], [4.085199, 6.375958, 20.108486], [4.08428, 3.626841, 21.058729], [0.014263, 6.45571, 0.967494], [2.065666, 8.26595, 1.81364], [2.064987, 5.56419, 2.791014], [0.011213, 7.342251, 3.818957], [0.011329, 4.577183, 4.418265], [2.048199, 6.47299, 15.318627], [4.102218, 8.275382, 14.009216], [-0.002962, 5.512816, 13.405316], [2.048923, 7.287733, 12.369398], [2.056023, 4.604695, 11.391284], [0.000215, 6.408823, 10.523515], [2.050878, 8.220508, 9.638771], [2.052341, 5.531874, 8.6654], [4.106057, 7.310462, 7.645611], [0.000927, 4.54585, 7.03376], [2.057421, 6.351628, 5.732002]]}, "relaxed_by_dft_angstrom": {"symbols": ["Ag", "Ag", "Ag", "Ag", "Ag", "Ag", "Ag", "Ag", "Ag", "Ag", "Ag", "Ag", "Ag", "Ag", "Ag", "Ag", "Ag", "Ag", "Ag", "Ag", "Ag", "Ag", "Ag", "Ag", "Ag", "Ag", "Ag", "Ag", "Ag", "Ag", "Ag", "Ag", "Ag", "Ag", "Ag", "Ag", "Ag", "Ag", "Ag", "Ag", "Ag", "Ag", "Ag", "Ag", "Ag", "Ag", "Ag", "Ag", "Ag", "Ag", "Ag", "Ag", "Ag", "Ag", "Ag", "Sn", "Ag", "Ag", "Ag", "Ag", "Ag", "Ag", "Ag", "Ag", "Ag", "Ag", "Ag", "Ag", "Ag", "Ag", "Ag", "Ag", "Ag", "Ag", "Ag", "Ag", "Ag", "Ag", "Ag", "Ag", "Ag", "Ag", "Ag", "Ag", "Ag", "Ag", "Ag", "Ag"], "cell": [[8.2096, 0.0, 0.0], [0.0, 9.178612, 0.0], [-2.086607, -0.99435, 21.018016]], "positions": [[4.087682, 8.242475, 16.63236], [6.113948, 0.884394, 17.306059], [4.086658, 2.690264, 18.293011], [4.085826, -0.03403, 19.252253], [6.134702, 1.784307, 20.121669], [6.136559, -0.971484, 21.041863], [2.064287, 1.864607, 0.974523], [4.117142, 3.677767, 1.82619], [4.116794, 0.977562, 2.786168], [2.062958, 2.763082, 3.832097], [2.065086, -0.005153, 4.41776], [4.09466, 1.852596, 15.320547], [6.14657, 3.695827, 14.006519], [2.080424, 0.91603, 13.333464], [4.102718, 2.720255, 12.352813], [4.103493, 0.008984, 11.390444], [2.053295, 1.824546, 10.49654], [4.105002, 3.631945, 9.627028], [4.1048, 0.940289, 8.654359], [6.158653, 2.727154, 7.62113], [2.049943, -0.042398, 7.030831], [4.109906, 1.779407, 5.726647], [6.136445, 3.660365, 16.64087], [-0.017684, 5.494265, 17.24673], [6.139039, 7.256531, 18.274529], [6.132793, 4.560511, 19.255415], [-0.019422, 6.368557, 20.102757], [-0.020801, 3.625575, 21.060412], [4.117077, 6.453144, 0.968708], [6.170887, 8.26579, 1.81592], [6.169383, 5.569708, 2.795632], [4.115899, 7.351137, 3.823317], [4.117502, 4.58603, 4.42284], [6.149263, 6.461356, 15.31905], [-0.001363, 8.276558, 14.007761], [4.101697, 5.507872, 13.402281], [6.155065, 7.285872, 12.370643], [6.152923, 4.60268, 11.389762], [4.104508, 6.408774, 10.513966], [6.157358, 8.219333, 9.641028], [6.158635, 5.531571, 8.661705], [0.001527, 7.315935, 7.644923], [4.103848, 4.551771, 7.031398], [6.16489, 6.370223, 5.732255], [-0.016316, 8.245994, 16.638075], [2.061476, 0.884303, 17.306361], [-0.019193, 2.701973, 18.331469], [-0.01927, -0.032752, 19.259363], [2.035418, 1.783615, 20.1226], [2.032665, -0.971865, 21.041469], [6.171698, 1.861851, 0.972915], [0.013496, 3.677266, 1.825447], [0.012755, 0.976824, 2.789687], [6.169297, 2.762622, 3.826536], [6.167702, -0.001864, 4.418426], [-0.009172, 1.857363, 15.313689], [2.059204, 3.694384, 14.00828], [6.123951, 0.915681, 13.333886], [-0.000872, 2.728883, 12.325528], [-0.000861, 0.010829, 11.38612], [6.155305, 1.824829, 10.494458], [-0.000243, 3.635515, 9.626963], [0.000755, 0.943938, 8.657086], [2.053943, 2.726636, 7.625438], [6.161388, -0.042877, 7.031731], [0.008462, 1.775012, 5.727693], [2.037694, 3.660952, 16.642584], [4.088363, 5.47605, 17.232231], [2.034936, 7.256355, 18.275288], [2.037932, 4.560874, 19.255649], [4.085339, 6.370156, 20.104247], [4.084553, 3.622858, 21.059643], [0.01379, 6.453489, 0.969306], [2.064695, 8.2675, 1.812457], [2.064362, 5.566587, 2.795538], [0.011634, 7.352813, 3.827562], [0.010697, 4.586271, 4.421913], [2.039301, 6.4606, 15.319612], [4.101083, 8.27238, 14.011968], [-0.002572, 5.52332, 13.393527], [2.050063, 7.285781, 12.370682], [2.054669, 4.601448, 11.390609], [-0.000899, 6.407852, 10.515311], [2.051644, 8.220152, 9.640414], [2.05255, 5.53139, 8.665016], [4.10551, 7.316056, 7.636164], [0.002898, 4.551286, 7.030368], [2.057831, 6.366984, 5.730367]]}}, {"cell": "Σ5(210) tilt boundary with one Sn", "site": "in place of one Ag, 0.1 Å from site 1, with like sites only 2.62 Å apart, 10 neighbours at 2.63–3.14 Å and the next at 3.96", "energy_from_the_grain_eV": -0.266, "k_mesh": [4, 4, 2], "energy_eV": -667576.1051792837, "stress_GPa": [[0.987, 0.0119, -0.0297], [0.0119, 0.8743, -0.0099], [-0.0297, -0.0099, -0.4051]], "total_site_moment_bohr_magnetons": 0.0, "start_made_by": "relaxation in the learned potential PET-OMat", "start_angstrom": {"symbols": ["Ag", "Ag", "Ag", "Ag", "Ag", "Ag", "Ag", "Ag", "Ag", "Ag", "Ag", "Ag", "Ag", "Ag", "Ag", "Ag", "Ag", "Ag", "Ag", "Ag", "Ag", "Ag", "Ag", "Ag", "Ag", "Ag", "Ag", "Ag", "Ag", "Ag", "Ag", "Ag", "Ag", "Ag", "Ag", "Ag", "Ag", "Ag", "Ag", "Ag", "Ag", "Ag", "Ag", "Ag", "Ag", "Ag", "Ag", "Ag", "Ag", "Ag", "Ag", "Ag", "Ag", "Ag", "Ag", "Ag", "Ag", "Ag", "Ag", "Ag", "Ag", "Ag", "Ag", "Ag", "Ag", "Ag", "Ag", "Ag", "Ag", "Ag", "Ag", "Ag", "Ag", "Ag", "Ag", "Ag", "Ag", "Ag", "Sn", "Ag", "Ag", "Ag", "Ag", "Ag", "Ag", "Ag", "Ag", "Ag"], "cell": [[8.2096, 0.0, 0.0], [0.0, 9.178612, 0.0], [-2.086607, -0.99435, 21.018016]], "positions": [[4.087484, 8.219711, 16.670513], [6.143845, 0.881955, 17.243389], [4.088926, 2.655499, 18.275183], [4.08772, -0.042623, 19.256028], [6.139277, 1.769767, 20.103755], [6.139436, -0.981138, 21.048277], [2.067645, 1.850565, 0.961143], [4.120148, 3.663185, 1.813922], [4.118303, 0.960656, 2.785662], [2.06506, 2.739827, 3.810639], [2.065879, -0.02354, 4.416004], [4.093849, 1.963857, 15.329925], [6.166753, 3.718404, 14.012889], [2.008984, 0.974731, 13.375464], [4.100749, 2.744751, 12.367206], [4.102001, 0.048488, 11.37375], [2.045661, 1.846907, 10.503705], [4.103099, 3.648139, 9.636451], [4.104384, 0.957713, 8.662942], [6.157969, 2.737335, 7.634657], [2.052602, -0.029321, 7.032962], [4.110417, 1.762228, 5.728892], [6.145564, 3.646005, 16.637646], [-0.014894, 5.464138, 17.276568], [6.145202, 7.250363, 18.296147], [6.140191, 4.54326, 19.24875], [-0.017622, 6.358822, 20.114733], [-0.018487, 3.60552, 21.038914], [4.12183, 6.437532, 0.959176], [6.172175, 8.250721, 1.814656], [6.170787, 5.546206, 2.78247], [4.117459, 7.32855, 3.809605], [4.116835, 4.566068, 4.416925], [6.201345, 6.419477, 15.355593], [-0.005897, 8.295981, 14.021766], [4.100181, 5.515354, 13.404391], [6.164795, 7.311162, 12.36224], [6.154306, 4.618892, 11.396848], [4.102289, 6.427837, 10.512265], [6.159592, 8.237797, 9.629688], [6.156485, 5.545749, 8.669101], [0.000225, 7.324598, 7.63748], [4.102879, 4.559535, 7.036645], [6.16148, 6.351079, 5.727894], [-0.014741, 8.230447, 16.649394], [2.033831, 0.88247, 17.245989], [-0.016695, 2.658191, 18.278476], [-0.017531, -0.041692, 19.251984], [2.03512, 1.769478, 20.103296], [2.033395, -0.98029, 21.049116], [6.172568, 1.850209, 0.963746], [0.014688, 3.662955, 1.81356], [0.013997, 0.960273, 2.785488], [6.169074, 2.740518, 3.81405], [6.17056, -0.024591, 4.41408], [-0.010306, 1.890159, 15.322943], [2.033128, 3.719897, 14.013271], [6.189681, 0.974509, 13.37417], [-0.003702, 2.736801, 12.355364], [-0.00329, 0.030636, 11.393423], [6.159658, 1.847105, 10.503098], [-0.001449, 3.652332, 9.630066], [-0.001215, 0.956828, 8.660401], [2.051903, 2.736809, 7.636481], [6.155818, -0.029953, 7.031444], [0.006625, 1.764344, 5.726782], [2.032504, 3.644927, 16.638104], [4.088483, 5.457872, 17.262624], [2.032236, 7.250425, 18.297568], [2.034273, 4.542268, 19.247712], [4.087022, 6.359323, 20.104234], [4.086243, 3.605171, 21.036196], [0.013588, 6.437318, 0.960257], [2.066836, 8.251212, 1.818204], [2.066737, 5.547922, 2.780483], [0.01217, 7.328013, 3.812155], [0.014579, 4.565512, 4.414248], [1.986004, 6.41695, 15.356438], [4.100527, 8.331572, 14.04294], [-0.00608, 5.538459, 13.371676], [2.036562, 7.310551, 12.364083], [2.049714, 4.619363, 11.396318], [-0.002236, 6.430525, 10.517735], [2.046231, 8.238596, 9.630959], [2.051314, 5.547192, 8.668976], [4.104918, 7.323778, 7.639307], [-0.000858, 4.56314, 7.032805], [2.05944, 6.352033, 5.727348]]}, "relaxed_by_dft_angstrom": {"symbols": ["Ag", "Ag", "Ag", "Ag", "Ag", "Ag", "Ag", "Ag", "Ag", "Ag", "Ag", "Ag", "Ag", "Ag", "Ag", "Ag", "Ag", "Ag", "Ag", "Ag", "Ag", "Ag", "Ag", "Ag", "Ag", "Ag", "Ag", "Ag", "Ag", "Ag", "Ag", "Ag", "Ag", "Ag", "Ag", "Ag", "Ag", "Ag", "Ag", "Ag", "Ag", "Ag", "Ag", "Ag", "Ag", "Ag", "Ag", "Ag", "Ag", "Ag", "Ag", "Ag", "Ag", "Ag", "Ag", "Ag", "Ag", "Ag", "Ag", "Ag", "Ag", "Ag", "Ag", "Ag", "Ag", "Ag", "Ag", "Ag", "Ag", "Ag", "Ag", "Ag", "Ag", "Ag", "Ag", "Ag", "Ag", "Ag", "Sn", "Ag", "Ag", "Ag", "Ag", "Ag", "Ag", "Ag", "Ag", "Ag"], "cell": [[8.2096, 0.0, 0.0], [0.0, 9.178612, 0.0], [-2.086607, -0.99435, 21.018016]], "positions": [[4.087484, 8.219711, 16.670513], [6.143845, 0.881955, 17.243389], [4.088926, 2.655499, 18.275183], [4.08772, -0.042623, 19.256028], [6.139277, 1.769767, 20.103755], [6.139436, -0.981138, 21.048277], [2.067645, 1.850565, 0.961143], [4.120148, 3.663185, 1.813922], [4.118303, 0.960656, 2.785662], [2.06506, 2.739827, 3.810639], [2.065879, -0.02354, 4.416004], [4.093849, 1.963857, 15.329925], [6.166753, 3.718404, 14.012889], [2.008984, 0.974731, 13.375464], [4.100749, 2.744751, 12.367206], [4.102001, 0.048488, 11.37375], [2.045661, 1.846907, 10.503705], [4.103099, 3.648139, 9.636451], [4.104384, 0.957713, 8.662942], [6.157969, 2.737335, 7.634657], [2.052602, -0.029321, 7.032962], [4.110417, 1.762228, 5.728892], [6.145564, 3.646005, 16.637646], [-0.014894, 5.464138, 17.276568], [6.145202, 7.250363, 18.296147], [6.140191, 4.54326, 19.24875], [-0.017622, 6.358822, 20.114733], [-0.018487, 3.60552, 21.038914], [4.12183, 6.437532, 0.959176], [6.172175, 8.250721, 1.814656], [6.170787, 5.546206, 2.78247], [4.117459, 7.32855, 3.809605], [4.116835, 4.566068, 4.416925], [6.201345, 6.419477, 15.355593], [-0.005897, 8.295981, 14.021766], [4.100181, 5.515354, 13.404391], [6.164795, 7.311162, 12.36224], [6.154306, 4.618892, 11.396848], [4.102289, 6.427837, 10.512265], [6.159592, 8.237797, 9.629688], [6.156485, 5.545749, 8.669101], [0.000225, 7.324598, 7.63748], [4.102879, 4.559535, 7.036645], [6.16148, 6.351079, 5.727894], [-0.014741, 8.230447, 16.649394], [2.033831, 0.88247, 17.245989], [-0.016695, 2.658191, 18.278476], [-0.017531, -0.041692, 19.251984], [2.03512, 1.769478, 20.103296], [2.033395, -0.98029, 21.049116], [6.172568, 1.850209, 0.963746], [0.014688, 3.662955, 1.81356], [0.013997, 0.960273, 2.785488], [6.169074, 2.740518, 3.81405], [6.17056, -0.024591, 4.41408], [-0.010306, 1.890159, 15.322943], [2.033128, 3.719897, 14.013271], [6.189681, 0.974509, 13.37417], [-0.003702, 2.736801, 12.355364], [-0.00329, 0.030636, 11.393423], [6.159658, 1.847105, 10.503098], [-0.001449, 3.652332, 9.630066], [-0.001215, 0.956828, 8.660401], [2.051903, 2.736809, 7.636481], [6.155818, -0.029953, 7.031444], [0.006625, 1.764344, 5.726782], [2.032504, 3.644927, 16.638104], [4.088483, 5.457872, 17.262624], [2.032236, 7.250425, 18.297568], [2.034273, 4.542268, 19.247712], [4.087022, 6.359323, 20.104234], [4.086243, 3.605171, 21.036196], [0.013588, 6.437318, 0.960257], [2.066836, 8.251212, 1.818204], [2.066737, 5.547922, 2.780483], [0.01217, 7.328013, 3.812155], [0.014579, 4.565512, 4.414248], [1.986004, 6.41695, 15.356438], [4.100527, 8.331572, 14.04294], [-0.00608, 5.538459, 13.371676], [2.036562, 7.310551, 12.364083], [2.049714, 4.619363, 11.396318], [-0.002236, 6.430525, 10.517735], [2.046231, 8.238596, 9.630959], [2.051314, 5.547192, 8.668976], [4.104918, 7.323778, 7.639307], [-0.000858, 4.56314, 7.032805], [2.05944, 6.352033, 5.727348]]}}, {"cell": "Σ5(210) tilt boundary with one Sn", "site": "in place of one Ag, 0.2 Å from site 2, 11 neighbours at 2.83–3.17 Å and the next at 3.70", "energy_from_the_grain_eV": -0.152, "k_mesh": [4, 4, 2], "energy_eV": -667575.99378642, "stress_GPa": [[0.9961, 0.016, -0.027], [0.016, 0.8301, 0.069], [-0.027, 0.069, -0.3086]], "total_site_moment_bohr_magnetons": 0.0, "start_made_by": "relaxation in the learned potential PET-OMat", "start_angstrom": {"symbols": ["Ag", "Ag", "Ag", "Ag", "Ag", "Ag", "Ag", "Ag", "Ag", "Sn", "Ag", "Ag", "Ag", "Ag", "Ag", "Ag", "Ag", "Ag", "Ag", "Ag", "Ag", "Ag", "Ag", "Ag", "Ag", "Ag", "Ag", "Ag", "Ag", "Ag", "Ag", "Ag", "Ag", "Ag", "Ag", "Ag", "Ag", "Ag", "Ag", "Ag", "Ag", "Ag", "Ag", "Ag", "Ag", "Ag", "Ag", "Ag", "Ag", "Ag", "Ag", "Ag", "Ag", "Ag", "Ag", "Ag", "Ag", "Ag", "Ag", "Ag", "Ag", "Ag", "Ag", "Ag", "Ag", "Ag", "Ag", "Ag", "Ag", "Ag", "Ag", "Ag", "Ag", "Ag", "Ag", "Ag", "Ag", "Ag", "Ag", "Ag", "Ag", "Ag", "Ag", "Ag", "Ag", "Ag", "Ag", "Ag"], "cell": [[8.2096, 0.0, 0.0], [0.0, 9.178612, 0.0], [-2.086607, -0.99435, 21.018016]], "positions": [[4.089544, 8.280696, 16.630011], [6.142953, 0.928208, 17.236197], [4.08843, 2.708255, 18.259651], [4.087135, 0.010708, 19.229654], [6.139944, 1.824374, 20.085303], [6.139231, -0.92334, 21.019738], [2.06632, 1.909513, 0.946157], [4.135182, 3.726871, 1.788738], [4.11929, 0.998046, 2.762612], [2.061568, 2.816381, 4.064569], [2.064892, -0.027937, 4.419726], [4.093945, 1.882573, 15.318115], [6.153101, 3.661967, 14.004224], [2.048136, 0.893004, 13.408214], [4.099822, 2.669297, 12.379696], [4.102841, -0.029675, 11.413079], [2.050488, 1.779329, 10.534653], [4.101524, 3.589133, 9.64699], [4.104348, 0.882593, 8.694815], [6.157863, 2.67302, 7.703808], [2.05096, -0.097199, 7.049694], [4.178874, 1.698025, 5.796495], [6.139791, 3.690053, 16.623547], [-0.01634, 5.51586, 17.236702], [6.139999, 7.302058, 18.263021], [6.142021, 4.600555, 19.223499], [-0.017875, 6.416407, 20.081893], [-0.01902, 3.667029, 21.018999], [4.115319, 6.496817, 0.936262], [6.170908, 8.318786, 1.791689], [6.170392, 5.618877, 2.733595], [4.12973, 7.385162, 3.788179], [4.179037, 4.655975, 4.41013], [6.145923, 6.469228, 15.317914], [-0.004041, 8.248813, 14.011272], [4.099689, 5.481952, 13.401202], [6.153949, 7.254922, 12.382237], [6.155021, 4.563461, 11.400149], [4.10262, 6.368156, 10.527917], [6.155832, 8.173061, 9.654155], [6.156759, 5.486959, 8.669824], [0.002841, 7.255115, 7.65761], [4.103603, 4.487979, 7.034468], [6.164043, 6.358505, 5.73598], [-0.017024, 8.278447, 16.628914], [2.035472, 0.927632, 17.236989], [-0.016471, 2.711305, 18.260918], [-0.01784, 0.011514, 19.229251], [2.033123, 1.8245, 20.085723], [2.032311, -0.923856, 21.019247], [6.171238, 1.906648, 0.93959], [-0.001928, 3.72673, 1.789302], [0.011162, 0.997518, 2.763726], [6.169554, 2.771292, 3.80102], [6.167976, 0.012311, 4.418654], [-0.008534, 1.884456, 15.317266], [2.048264, 3.660656, 14.007763], [6.152135, 0.894082, 13.413039], [-0.00221, 2.668939, 12.378956], [-0.002039, -0.029654, 11.411671], [6.155276, 1.77799, 10.545289], [0.001047, 3.589835, 9.647291], [-0.000495, 0.883763, 8.694472], [2.053903, 2.664736, 7.668849], [6.158308, -0.101045, 7.048975], [-0.062549, 1.699185, 5.797695], [2.036827, 3.69044, 16.626398], [4.089244, 5.517307, 17.239298], [2.0362, 7.301921, 18.262], [2.033175, 4.6009, 19.224281], [4.087198, 6.415522, 20.086555], [4.086312, 3.667828, 21.002364], [0.018643, 6.497002, 0.936086], [2.06682, 8.302378, 1.790641], [2.065705, 5.61756, 2.776894], [-0.001945, 7.386804, 3.785847], [-0.050919, 4.658708, 4.410702], [2.0431, 6.47073, 15.318737], [4.100222, 8.246564, 14.012256], [-0.00495, 5.482786, 13.404319], [2.048868, 7.255593, 12.382319], [2.049558, 4.562862, 11.403384], [-0.000234, 6.368359, 10.527886], [2.051666, 8.173922, 9.654862], [2.052149, 5.483484, 8.671412], [4.103121, 7.256924, 7.655172], [0.001641, 4.486348, 7.03453], [2.058558, 6.370786, 5.726947]]}, "relaxed_by_dft_angstrom": {"symbols": ["Ag", "Ag", "Ag", "Ag", "Ag", "Ag", "Ag", "Ag", "Ag", "Sn", "Ag", "Ag", "Ag", "Ag", "Ag", "Ag", "Ag", "Ag", "Ag", "Ag", "Ag", "Ag", "Ag", "Ag", "Ag", "Ag", "Ag", "Ag", "Ag", "Ag", "Ag", "Ag", "Ag", "Ag", "Ag", "Ag", "Ag", "Ag", "Ag", "Ag", "Ag", "Ag", "Ag", "Ag", "Ag", "Ag", "Ag", "Ag", "Ag", "Ag", "Ag", "Ag", "Ag", "Ag", "Ag", "Ag", "Ag", "Ag", "Ag", "Ag", "Ag", "Ag", "Ag", "Ag", "Ag", "Ag", "Ag", "Ag", "Ag", "Ag", "Ag", "Ag", "Ag", "Ag", "Ag", "Ag", "Ag", "Ag", "Ag", "Ag", "Ag", "Ag", "Ag", "Ag", "Ag", "Ag", "Ag", "Ag"], "cell": [[8.2096, 0.0, 0.0], [0.0, 9.178612, 0.0], [-2.086607, -0.99435, 21.018016]], "positions": [[4.087617, 8.272921, 16.626825], [6.140076, 0.919973, 17.225297], [4.087154, 2.711522, 18.256429], [4.086613, 0.016494, 19.226551], [6.14122, 1.827951, 20.080839], [6.140063, -0.921149, 21.012185], [2.067136, 1.912905, 0.945849], [4.132139, 3.728653, 1.78886], [4.122164, 0.992742, 2.757], [2.063172, 2.795627, 3.985647], [2.06505, -0.031377, 4.424824], [4.091721, 1.870602, 15.319113], [6.154939, 3.651709, 14.009249], [2.04793, 0.884149, 13.418985], [4.100646, 2.665287, 12.382604], [4.104083, -0.029823, 11.413304], [2.049682, 1.778366, 10.5404], [4.100985, 3.588493, 9.650808], [4.104391, 0.885041, 8.692845], [6.157237, 2.681905, 7.69605], [2.051336, -0.093606, 7.050933], [4.171007, 1.71831, 5.796957], [6.142724, 3.679963, 16.623531], [-0.015711, 5.509287, 17.228395], [6.139641, 7.299843, 18.257072], [6.140492, 4.602441, 19.225872], [-0.018454, 6.420276, 20.078936], [-0.019402, 3.672038, 21.020537], [4.117483, 6.501959, 0.940005], [6.17054, 8.320595, 1.791954], [6.169876, 5.611148, 2.750535], [4.131223, 7.3872, 3.800815], [4.156371, 4.652124, 4.416995], [6.148346, 6.457524, 15.318825], [-0.00291, 8.24062, 14.018472], [4.102001, 5.472527, 13.408125], [6.154963, 7.252617, 12.386248], [6.155513, 4.561151, 11.399852], [4.101219, 6.36938, 10.532303], [6.156582, 8.175409, 9.654604], [6.156608, 5.490909, 8.67032], [-0.001861, 7.265182, 7.654294], [4.099288, 4.496626, 7.037922], [6.164752, 6.351648, 5.73326], [-0.015308, 8.277796, 16.630281], [2.037877, 0.920558, 17.22862], [-0.016771, 2.707453, 18.25716], [-0.017368, 0.014786, 19.231968], [2.032181, 1.827751, 20.081777], [2.031894, -0.920474, 21.012485], [6.171101, 1.912891, 0.942801], [0.00106, 3.729528, 1.789371], [0.009142, 0.992251, 2.755896], [6.16978, 2.784184, 3.805096], [6.169569, 0.023395, 4.416363], [-0.006438, 1.865347, 15.315738], [2.049489, 3.653515, 14.011568], [6.154036, 0.88536, 13.425396], [-0.001224, 2.665544, 12.382878], [-0.00436, -0.029703, 11.414812], [6.155922, 1.77846, 10.547629], [0.000758, 3.588746, 9.649744], [-0.001425, 0.885566, 8.694367], [2.052315, 2.671215, 7.681906], [6.157301, -0.092959, 7.040518], [-0.054686, 1.722114, 5.796681], [2.034218, 3.682165, 16.623877], [4.088609, 5.50645, 17.222269], [2.035969, 7.298101, 18.257358], [2.032342, 4.601366, 19.22622], [4.086424, 6.419714, 20.080441], [4.085881, 3.671353, 21.012128], [0.015277, 6.50259, 0.940682], [2.067561, 8.303812, 1.790829], [2.065574, 5.627998, 2.776905], [-0.002205, 7.38831, 3.799637], [-0.027397, 4.654283, 4.41769], [2.041209, 6.453944, 15.315104], [4.101569, 8.238641, 14.015181], [-0.003944, 5.47302, 13.412337], [2.048485, 7.252141, 12.385663], [2.049654, 4.561173, 11.403973], [-6.6e-05, 6.368624, 10.533417], [2.049748, 8.176374, 9.660554], [2.051266, 5.48804, 8.672607], [4.107044, 7.265691, 7.652903], [0.00302, 4.49557, 7.037912], [2.057511, 6.411429, 5.728702]]}}, {"cell": "Σ5(210) tilt boundary with one Sn", "site": "interstitial, 10 neighbours at 2.64–3.08 Å and the next at 3.72", "energy_from_the_grain_eV": 0.104, "k_mesh": [4, 4, 2], "energy_eV": -675179.5885508667, "stress_GPa": [[0.0212, 0.0144, -0.0391], [0.0144, -0.3688, 0.099], [-0.0391, 0.099, -1.5265]], "total_site_moment_bohr_magnetons": 0.0, "start_made_by": "relaxation in the learned potential PET-OMat", "start_angstrom": {"symbols": ["Ag", "Ag", "Ag", "Ag", "Ag", "Ag", "Ag", "Ag", "Ag", "Ag", "Ag", "Ag", "Ag", "Ag", "Ag", "Ag", "Ag", "Ag", "Ag", "Ag", "Ag", "Ag", "Ag", "Ag", "Ag", "Ag", "Ag", "Ag", "Ag", "Ag", "Ag", "Ag", "Ag", "Ag", "Ag", "Ag", "Ag", "Ag", "Ag", "Ag", "Ag", "Ag", "Ag", "Ag", "Ag", "Ag", "Ag", "Ag", "Ag", "Ag", "Ag", "Ag", "Ag", "Ag", "Ag", "Ag", "Ag", "Ag", "Ag", "Ag", "Ag", "Ag", "Ag", "Ag", "Ag", "Ag", "Ag", "Ag", "Ag", "Ag", "Ag", "Ag", "Ag", "Ag", "Ag", "Ag", "Ag", "Ag", "Ag", "Ag", "Ag", "Ag", "Ag", "Ag", "Ag", "Ag", "Ag", "Ag", "Sn"], "cell": [[8.2096, 0.0, 0.0], [0.0, 9.178612, 0.0], [-2.086607, -0.99435, 21.018016]], "positions": [[4.141181, 8.000008, 16.726157], [6.143456, 0.725674, 17.232269], [4.126963, 2.505482, 18.330762], [4.132543, -0.20079, 19.336395], [6.140629, 1.627321, 20.157518], [6.142454, -1.122351, 21.120714], [2.063355, 1.736043, 1.016463], [4.121972, 3.563192, 1.864157], [4.114121, 0.863555, 2.802121], [2.067055, 2.655697, 3.832451], [2.073411, -0.111868, 4.443997], [4.136219, 1.977813, 15.221316], [6.157295, 3.9092, 14.005332], [2.05202, 1.213991, 12.952651], [4.11287, 2.97775, 12.265], [4.154318, 0.179071, 11.36629], [2.053102, 2.055759, 10.339312], [4.099968, 3.830654, 9.57314], [4.114578, 1.11484, 8.619805], [6.160169, 2.900441, 7.542257], [2.053406, 0.112163, 7.051739], [4.111183, 1.765909, 5.703986], [6.146142, 3.475766, 16.621541], [-0.027021, 5.249071, 17.349521], [6.144869, 7.085213, 18.371957], [6.142347, 4.376757, 19.28192], [-0.013909, 6.206967, 20.151213], [-0.021402, 3.479728, 21.084915], [4.121465, 6.31427, 0.974498], [6.162601, 8.134774, 1.833631], [6.172013, 5.456103, 2.808716], [4.115935, 7.239124, 3.810812], [4.11893, 4.481785, 4.433416], [6.148838, 6.349376, 15.44705], [-0.465178, 8.429573, 14.062724], [4.074615, 5.7054, 13.40111], [6.151683, 7.364541, 12.174031], [6.157308, 4.747028, 11.345566], [4.060095, 6.583268, 10.487131], [6.157787, 8.390872, 9.570262], [6.161228, 5.710778, 8.658825], [0.004714, 7.48591, 7.611562], [4.115649, 4.744466, 7.02008], [6.165363, 6.396353, 5.723301], [-0.060581, 8.0039, 16.72476], [2.037709, 0.75037, 17.61744], [-0.049888, 2.506311, 18.332673], [-0.058772, -0.199151, 19.334592], [2.03783, 1.651438, 20.223093], [2.034072, -1.103837, 21.078837], [6.180613, 1.732789, 1.021008], [0.015787, 3.555604, 1.844929], [0.02189, 0.86161, 2.820502], [6.17008, 2.656182, 3.830853], [6.166103, -0.113751, 4.407159], [-0.048119, 1.971675, 15.224508], [2.0473, 3.782464, 14.000923], [6.154048, 1.281524, 13.170544], [-0.010265, 2.975111, 12.26129], [-0.051497, 0.177591, 11.368743], [6.157956, 2.02289, 10.388894], [0.007635, 3.832312, 9.568489], [-0.005807, 1.115103, 8.622405], [2.056555, 2.90318, 7.516461], [6.161255, 0.123212, 7.001693], [0.010083, 1.767003, 5.707174], [2.038805, 3.419757, 16.651211], [4.106328, 5.246637, 17.345593], [2.038215, 7.073208, 18.367584], [2.03736, 4.364735, 19.271485], [4.088365, 6.205076, 20.14486], [4.093327, 3.479797, 21.086109], [0.01773, 6.31685, 0.987111], [2.079234, 8.139901, 1.849813], [2.068924, 5.453628, 2.80476], [0.016521, 7.244655, 3.812631], [0.016138, 4.479418, 4.42016], [2.03859, 6.10556, 15.512186], [4.560974, 8.434015, 14.065934], [0.022999, 5.706249, 13.392053], [2.052382, 7.52227, 12.460526], [2.052111, 4.815718, 11.405977], [0.043906, 6.584644, 10.490249], [2.052415, 8.416622, 9.671966], [2.05266, 5.711861, 8.639986], [4.105713, 7.487885, 7.610592], [-0.005281, 4.741427, 7.009829], [2.060018, 6.383125, 5.720283], [2.044758, -0.285654, 15.131312]]}, "relaxed_by_dft_angstrom": {"symbols": ["Ag", "Ag", "Ag", "Ag", "Ag", "Ag", "Ag", "Ag", "Ag", "Ag", "Ag", "Ag", "Ag", "Ag", "Ag", "Ag", "Ag", "Ag", "Ag", "Ag", "Ag", "Ag", "Ag", "Ag", "Ag", "Ag", "Ag", "Ag", "Ag", "Ag", "Ag", "Ag", "Ag", "Ag", "Ag", "Ag", "Ag", "Ag", "Ag", "Ag", "Ag", "Ag", "Ag", "Ag", "Ag", "Ag", "Ag", "Ag", "Ag", "Ag", "Ag", "Ag", "Ag", "Ag", "Ag", "Ag", "Ag", "Ag", "Ag", "Ag", "Ag", "Ag", "Ag", "Ag", "Ag", "Ag", "Ag", "Ag", "Ag", "Ag", "Ag", "Ag", "Ag", "Ag", "Ag", "Ag", "Ag", "Ag", "Ag", "Ag", "Ag", "Ag", "Ag", "Ag", "Ag", "Ag", "Ag", "Ag", "Sn"], "cell": [[8.2096, 0.0, 0.0], [0.0, 9.178612, 0.0], [-2.086607, -0.99435, 21.018016]], "positions": [[4.141977, 7.997326, 16.725605], [6.142804, 0.725799, 17.233295], [4.125907, 2.50641, 18.3353], [4.128935, -0.204484, 19.333887], [6.141773, 1.624961, 20.159836], [6.142275, -1.122512, 21.120155], [2.061984, 1.733297, 1.022695], [4.121159, 3.560064, 1.866698], [4.114718, 0.863571, 2.811396], [2.067608, 2.65768, 3.843316], [2.07239, -0.116659, 4.446887], [4.141139, 1.974668, 15.222969], [6.15578, 3.899934, 14.008423], [2.052271, 1.212669, 12.948924], [4.111409, 2.973943, 12.261324], [4.147054, 0.170238, 11.365849], [2.053499, 2.049653, 10.331061], [4.097423, 3.828959, 9.569343], [4.115648, 1.119803, 8.617967], [6.159134, 2.913146, 7.524178], [2.055332, 0.128009, 7.047744], [4.112699, 1.776067, 5.702425], [6.143684, 3.480817, 16.624424], [-0.019464, 5.24618, 17.335787], [6.144811, 7.078093, 18.371111], [6.142437, 4.376173, 19.286085], [-0.011525, 6.204357, 20.149423], [-0.02006, 3.477473, 21.089394], [4.12057, 6.312055, 0.976904], [6.164561, 8.133902, 1.837249], [6.172603, 5.454195, 2.815482], [4.116539, 7.242119, 3.815651], [4.118596, 4.481444, 4.438034], [6.148293, 6.333927, 15.441834], [-0.469479, 8.425719, 14.069021], [4.074452, 5.696197, 13.397985], [6.153074, 7.357367, 12.177003], [6.157767, 4.743692, 11.340446], [4.058934, 6.580009, 10.484192], [6.156386, 8.390025, 9.574754], [6.160048, 5.718451, 8.65552], [0.006044, 7.501324, 7.595074], [4.115834, 4.758844, 7.018298], [6.165746, 6.406363, 5.721958], [-0.061339, 8.000885, 16.724326], [2.038125, 0.75358, 17.6199], [-0.049722, 2.507447, 18.332661], [-0.05499, -0.202769, 19.332595], [2.036079, 1.647568, 20.227606], [2.034018, -1.103936, 21.08405], [6.180901, 1.730209, 1.026092], [0.016665, 3.553698, 1.848466], [0.022304, 0.862921, 2.829191], [6.17007, 2.659129, 3.840285], [6.168409, -0.115132, 4.418116], [-0.054647, 1.973357, 15.228435], [2.049298, 3.777931, 14.004267], [6.15426, 1.272235, 13.162826], [-0.008934, 2.972539, 12.259656], [-0.043437, 0.170364, 11.367356], [6.157264, 2.019456, 10.384333], [0.00836, 3.829424, 9.566696], [-0.007424, 1.119091, 8.618845], [2.056248, 2.919079, 7.502068], [6.158335, 0.134931, 7.00608], [0.00915, 1.776065, 5.705451], [2.040625, 3.41837, 16.64786], [4.09844, 5.245557, 17.34178], [2.037695, 7.072189, 18.367619], [2.036603, 4.362585, 19.273148], [4.086972, 6.202831, 20.148277], [4.091658, 3.476547, 21.090915], [0.018311, 6.314128, 0.990527], [2.078596, 8.13907, 1.847561], [2.069364, 5.453557, 2.812522], [0.016962, 7.247208, 3.814054], [0.01691, 4.47932, 4.427507], [2.044145, 6.101363, 15.49845], [4.565079, 8.427445, 14.070409], [0.025372, 5.696351, 13.395519], [2.052159, 7.518777, 12.462754], [2.051142, 4.813028, 11.402726], [0.044155, 6.58123, 10.484377], [2.053328, 8.412051, 9.666288], [2.052254, 5.717557, 8.637124], [4.102562, 7.501723, 7.597198], [-0.006377, 4.755827, 7.010905], [2.06012, 6.397615, 5.722132], [2.044687, -0.276076, 15.132931]]}}, {"cell": "clean Σ9(221) tilt boundary", "dft_version": "0.2.0", "k_mesh": [4, 4, 2], "energy_eV": -729973.9654584253, "stress_GPa": [[0.9094, 0.0, -0.0], [0.0, -0.1898, 0.0012], [-0.0, 0.0012, -0.1653]], "total_site_moment_bohr_magnetons": 0.0, "start_made_by": "relaxation in the learned potential PET-OMat", "start_angstrom": {"symbols": ["Ag", "Ag", "Ag", "Ag", "Ag", "Ag", "Ag", "Ag", "Ag", "Ag", "Ag", "Ag", "Ag", "Ag", "Ag", "Ag", "Ag", "Ag", "Ag", "Ag", "Ag", "Ag", "Ag", "Ag", "Ag", "Ag", "Ag", "Ag", "Ag", "Ag", "Ag", "Ag", "Ag", "Ag", "Ag", "Ag", "Ag", "Ag", "Ag", "Ag", "Ag", "Ag", "Ag", "Ag", "Ag", "Ag", "Ag", "Ag", "Ag", "Ag", "Ag", "Ag", "Ag", "Ag", "Ag", "Ag", "Ag", "Ag", "Ag", "Ag", "Ag", "Ag", "Ag", "Ag", "Ag", "Ag", "Ag", "Ag", "Ag", "Ag", "Ag", "Ag", "Ag", "Ag", "Ag", "Ag", "Ag", "Ag", "Ag", "Ag", "Ag", "Ag", "Ag", "Ag", "Ag", "Ag", "Ag", "Ag", "Ag", "Ag", "Ag", "Ag", "Ag", "Ag", "Ag", "Ag"], "cell": [[8.707596, 0.0, -0.0], [-0.0, 8.707596, -0.0], [0.0, -0.87076, 22.539511]], "positions": [[0.721107, 5.164327, 16.982692], [2.172373, 0.85327, 18.207372], [0.721107, 3.188183, 18.85959], [2.172373, 5.669962, 19.395938], [0.721107, -0.659623, 20.12996], [2.172373, 1.745143, 20.911504], [0.721107, 4.210205, 21.51801], [2.172373, 6.636723, 22.15543], [0.721107, 1.18628, 0.41057], [2.172373, 3.612797, 1.04799], [0.721107, 6.07786, 1.654497], [2.172373, 8.482626, 2.43604], [0.721107, 2.153041, 3.170062], [2.172373, 4.634819, 3.706411], [0.721107, 6.969732, 4.358628], [2.172373, 2.658675, 5.583309], [2.172373, 7.520952, 16.382705], [0.721107, 1.277627, 15.784224], [2.172373, 3.648886, 15.05628], [0.721107, 6.07953, 14.312937], [2.172373, -0.187838, 13.683051], [0.721107, 2.218915, 13.018023], [2.172373, 4.634779, 12.289835], [0.721107, 7.057175, 11.613167], [2.172373, 0.765828, 10.952833], [0.721107, 3.188224, 10.276165], [2.172373, 5.604088, 9.547977], [0.721107, 8.010841, 8.882949], [2.172373, 1.743473, 8.253064], [0.721107, 4.174116, 7.50972], [2.172373, 6.545376, 6.781776], [0.721107, 0.302051, 6.183296], [3.623639, 5.164327, 16.982692], [5.074905, 0.85327, 18.207372], [3.623639, 3.188183, 18.85959], [5.074905, 5.669962, 19.395938], [3.623639, -0.659623, 20.12996], [5.074905, 1.745143, 20.911504], [3.623639, 4.210205, 21.51801], [5.074905, 6.636723, 22.15543], [3.623639, 1.18628, 0.41057], [5.074905, 3.612797, 1.04799], [3.623639, 6.07786, 1.654497], [5.074905, 8.482626, 2.43604], [3.623639, 2.153041, 3.170062], [5.074905, 4.634819, 3.706411], [3.623639, 6.969732, 4.358628], [5.074905, 2.658675, 5.583309], [5.074905, 7.520952, 16.382705], [3.623639, 1.277627, 15.784224], [5.074905, 3.648886, 15.05628], [3.623639, 6.07953, 14.312937], [5.074905, -0.187838, 13.683051], [3.623639, 2.218915, 13.018023], [5.074905, 4.634779, 12.289835], [3.623639, 7.057175, 11.613167], [5.074905, 0.765828, 10.952833], [3.623639, 3.188224, 10.276165], [5.074905, 5.604088, 9.547977], [3.623639, 8.010841, 8.882949], [5.074905, 1.743473, 8.253064], [3.623639, 4.174116, 7.50972], [5.074905, 6.545376, 6.781776], [3.623639, 0.302051, 6.183296], [6.526171, 5.164327, 16.982692], [7.977437, 0.85327, 18.207372], [6.526171, 3.188183, 18.85959], [7.977437, 5.669962, 19.395938], [6.526171, -0.659623, 20.12996], [7.977437, 1.745143, 20.911504], [6.526171, 4.210205, 21.51801], [7.977437, 6.636723, 22.15543], [6.526171, 1.18628, 0.41057], [7.977437, 3.612797, 1.04799], [6.526171, 6.07786, 1.654497], [7.977437, 8.482626, 2.43604], [6.526171, 2.153041, 3.170062], [7.977437, 4.634819, 3.706411], [6.526171, 6.969732, 4.358628], [7.977437, 2.658675, 5.583309], [7.977437, 7.520952, 16.382705], [6.526171, 1.277627, 15.784224], [7.977437, 3.648886, 15.05628], [6.526171, 6.07953, 14.312937], [7.977437, -0.187838, 13.683051], [6.526171, 2.218915, 13.018023], [7.977437, 4.634779, 12.289835], [6.526171, 7.057175, 11.613167], [7.977437, 0.765828, 10.952833], [6.526171, 3.188224, 10.276165], [7.977437, 5.604088, 9.547977], [6.526171, 8.010841, 8.882949], [7.977437, 1.743473, 8.253064], [6.526171, 4.174116, 7.50972], [7.977437, 6.545376, 6.781776], [6.526171, 0.302051, 6.183296]]}, "relaxed_by_dft_angstrom": {"symbols": ["Ag", "Ag", "Ag", "Ag", "Ag", "Ag", "Ag", "Ag", "Ag", "Ag", "Ag", "Ag", "Ag", "Ag", "Ag", "Ag", "Ag", "Ag", "Ag", "Ag", "Ag", "Ag", "Ag", "Ag", "Ag", "Ag", "Ag", "Ag", "Ag", "Ag", "Ag", "Ag", "Ag", "Ag", "Ag", "Ag", "Ag", "Ag", "Ag", "Ag", "Ag", "Ag", "Ag", "Ag", "Ag", "Ag", "Ag", "Ag", "Ag", "Ag", "Ag", "Ag", "Ag", "Ag", "Ag", "Ag", "Ag", "Ag", "Ag", "Ag", "Ag", "Ag", "Ag", "Ag", "Ag", "Ag", "Ag", "Ag", "Ag", "Ag", "Ag", "Ag", "Ag", "Ag", "Ag", "Ag", "Ag", "Ag", "Ag", "Ag", "Ag", "Ag", "Ag", "Ag", "Ag", "Ag", "Ag", "Ag", "Ag", "Ag", "Ag", "Ag", "Ag", "Ag", "Ag", "Ag"], "cell": [[8.707596, 0.0, 0.0], [0.0, 8.707596, 0.0], [0.0, -0.87076, 22.539511]], "positions": [[0.721107, 5.164327, 16.982692], [2.172373, 0.85327, 18.207372], [0.721107, 3.188183, 18.85959], [2.172373, 5.669962, 19.395938], [0.721107, -0.659623, 20.12996], [2.172373, 1.745143, 20.911504], [0.721107, 4.210205, 21.51801], [2.172373, 6.636723, 22.15543], [0.721107, 1.18628, 0.41057], [2.172373, 3.612797, 1.04799], [0.721107, 6.07786, 1.654497], [2.172373, 8.482626, 2.43604], [0.721107, 2.153041, 3.170062], [2.172373, 4.634819, 3.706411], [0.721107, 6.969732, 4.358628], [2.172373, 2.658675, 5.583309], [2.172373, 7.520952, 16.382705], [0.721107, 1.277627, 15.784224], [2.172373, 3.648886, 15.05628], [0.721107, 6.07953, 14.312937], [2.172373, -0.187838, 13.683051], [0.721107, 2.218915, 13.018023], [2.172373, 4.634779, 12.289835], [0.721107, 7.057175, 11.613167], [2.172373, 0.765828, 10.952833], [0.721107, 3.188224, 10.276165], [2.172373, 5.604088, 9.547977], [0.721107, 8.010841, 8.882949], [2.172373, 1.743473, 8.253064], [0.721107, 4.174116, 7.50972], [2.172373, 6.545376, 6.781776], [0.721107, 0.302051, 6.183296], [3.623639, 5.164327, 16.982692], [5.074905, 0.85327, 18.207372], [3.623639, 3.188183, 18.85959], [5.074905, 5.669962, 19.395938], [3.623639, -0.659623, 20.12996], [5.074905, 1.745143, 20.911504], [3.623639, 4.210205, 21.51801], [5.074905, 6.636723, 22.15543], [3.623639, 1.18628, 0.41057], [5.074905, 3.612797, 1.04799], [3.623639, 6.07786, 1.654497], [5.074905, 8.482626, 2.43604], [3.623639, 2.153041, 3.170062], [5.074905, 4.634819, 3.706411], [3.623639, 6.969732, 4.358628], [5.074905, 2.658675, 5.583309], [5.074905, 7.520952, 16.382705], [3.623639, 1.277627, 15.784224], [5.074905, 3.648886, 15.05628], [3.623639, 6.07953, 14.312937], [5.074905, -0.187838, 13.683051], [3.623639, 2.218915, 13.018023], [5.074905, 4.634779, 12.289835], [3.623639, 7.057175, 11.613167], [5.074905, 0.765828, 10.952833], [3.623639, 3.188224, 10.276165], [5.074905, 5.604088, 9.547977], [3.623639, 8.010841, 8.882949], [5.074905, 1.743473, 8.253064], [3.623639, 4.174116, 7.50972], [5.074905, 6.545376, 6.781776], [3.623639, 0.302051, 6.183296], [6.526171, 5.164327, 16.982692], [7.977437, 0.85327, 18.207372], [6.526171, 3.188183, 18.85959], [7.977437, 5.669962, 19.395938], [6.526171, -0.659623, 20.12996], [7.977437, 1.745143, 20.911504], [6.526171, 4.210205, 21.51801], [7.977437, 6.636723, 22.15543], [6.526171, 1.18628, 0.41057], [7.977437, 3.612797, 1.04799], [6.526171, 6.07786, 1.654497], [7.977437, 8.482626, 2.43604], [6.526171, 2.153041, 3.170062], [7.977437, 4.634819, 3.706411], [6.526171, 6.969732, 4.358628], [7.977437, 2.658675, 5.583309], [7.977437, 7.520952, 16.382705], [6.526171, 1.277627, 15.784224], [7.977437, 3.648886, 15.05628], [6.526171, 6.07953, 14.312937], [7.977437, -0.187838, 13.683051], [6.526171, 2.218915, 13.018023], [7.977437, 4.634779, 12.289835], [6.526171, 7.057175, 11.613167], [7.977437, 0.765828, 10.952833], [6.526171, 3.188224, 10.276165], [7.977437, 5.604088, 9.547977], [6.526171, 8.010841, 8.882949], [7.977437, 1.743473, 8.253064], [6.526171, 4.174116, 7.50972], [7.977437, 6.545376, 6.781776], [6.526171, 0.302051, 6.183296]]}}, {"cell": "Σ9(221) tilt boundary with one Sn", "site": "in place of one Ag, 0.0 Å from site 1, with like sites only 2.90 Å apart, 10 neighbours at 2.77–2.94 Å and the next at 3.99", "energy_from_the_grain_eV": -0.004, "k_mesh": [4, 4, 2], "energy_eV": -728408.5722379714, "stress_GPa": [[0.4985, -0.0, -0.0], [-0.0, -0.5297, 0.044], [-0.0, 0.044, -0.4386]], "total_site_moment_bohr_magnetons": 0.0, "start_made_by": "relaxation in the learned potential PET-OMat", "start_angstrom": {"symbols": ["Ag", "Ag", "Ag", "Ag", "Ag", "Ag", "Ag", "Ag", "Ag", "Ag", "Ag", "Ag", "Ag", "Ag", "Ag", "Ag", "Ag", "Ag", "Ag", "Ag", "Ag", "Ag", "Ag", "Ag", "Ag", "Ag", "Ag", "Ag", "Ag", "Ag", "Ag", "Ag", "Ag", "Ag", "Ag", "Ag", "Ag", "Ag", "Ag", "Ag", "Ag", "Ag", "Ag", "Ag", "Ag", "Ag", "Ag", "Ag", "Ag", "Ag", "Ag", "Ag", "Ag", "Ag", "Ag", "Ag", "Ag", "Ag", "Ag", "Ag", "Ag", "Ag", "Ag", "Ag", "Ag", "Ag", "Ag", "Ag", "Ag", "Ag", "Ag", "Ag", "Ag", "Ag", "Ag", "Ag", "Ag", "Ag", "Sn", "Ag", "Ag", "Ag", "Ag", "Ag", "Ag", "Ag", "Ag", "Ag", "Ag", "Ag", "Ag", "Ag", "Ag", "Ag", "Ag", "Ag"], "cell": [[8.707596, 0.0, 0.0], [0.0, 8.707596, 0.0], [0.0, -0.87076, 22.539511]], "positions": [[0.723086, 5.169704, 16.985529], [2.173317, 0.866136, 18.204776], [0.722512, 3.195952, 18.86037], [2.173317, 5.671609, 19.39843], [0.72292, -0.656042, 20.118558], [2.173317, 1.749037, 20.90655], [0.721269, 4.208252, 21.519131], [2.173317, 6.639776, 22.147145], [0.724105, 1.190377, 0.396005], [2.173317, 3.608454, 1.046783], [0.728479, 6.074262, 1.645813], [2.173317, 8.490918, 2.418791], [0.722708, 2.15002, 3.177261], [2.173317, 4.624917, 3.698353], [0.756636, 6.975836, 4.35965], [2.173317, 2.670524, 5.59179], [2.173317, 7.525777, 16.3921], [0.722861, 1.281947, 15.786171], [2.173317, 3.655524, 15.063495], [0.722481, 6.085246, 14.320848], [2.173317, -0.182903, 13.691753], [0.723448, 2.226061, 13.029206], [2.173317, 4.64218, 12.299184], [0.721767, 7.06369, 11.624447], [2.173317, 0.772031, 10.963733], [0.722839, 3.19468, 10.290323], [2.173317, 5.612264, 9.561361], [0.72061, 8.021077, 8.900038], [2.173317, 1.753623, 8.265801], [0.723209, 4.176239, 7.52476], [2.173317, 6.549483, 6.804313], [0.731753, 0.309486, 6.194257], [3.623548, 5.169704, 16.985529], [5.07452, 0.864356, 18.202995], [3.624122, 3.195952, 18.86037], [5.075489, 5.672664, 19.393928], [3.623714, -0.656042, 20.118558], [5.074206, 1.748122, 20.900904], [3.625365, 4.208252, 21.519131], [5.073369, 6.637919, 22.140193], [3.622529, 1.190377, 0.396005], [5.073229, 3.598888, 1.04664], [3.618155, 6.074262, 1.645813], [5.063652, 8.499601, 2.396775], [3.623927, 2.15002, 3.177261], [5.066024, 4.61925, 3.708649], [3.589998, 6.975836, 4.35965], [5.073735, 2.659332, 5.598494], [5.075454, 7.524639, 16.390921], [3.623773, 1.281947, 15.786171], [5.075348, 3.654139, 15.064423], [3.624153, 6.085246, 14.320848], [5.075252, -0.183219, 13.694946], [3.623186, 2.226061, 13.029206], [5.075361, 4.640507, 12.300967], [3.624867, 7.06369, 11.624447], [5.074066, 0.775591, 10.974196], [3.623795, 3.19468, 10.290323], [5.075228, 5.607632, 9.563581], [3.626025, 8.021077, 8.900038], [5.072395, 1.749695, 8.274097], [3.623425, 4.176239, 7.52476], [5.058706, 6.54542, 6.82409], [3.614881, 0.309486, 6.194257], [6.527115, 5.169961, 16.985202], [7.97971, 0.864356, 18.202995], [6.527115, 3.193471, 18.855105], [7.978741, 5.672664, 19.393928], [6.527115, -0.657196, 20.113677], [7.980025, 1.748122, 20.900904], [6.527115, 4.203909, 21.50822], [7.980861, 6.637919, 22.140193], [6.527115, 1.191912, 0.381623], [7.981002, 3.598888, 1.04664], [6.527115, 6.054789, 1.611748], [7.990578, 8.499601, 2.396775], [6.527115, 2.147436, 3.175347], [7.988206, 4.61925, 3.708649], [6.527115, 7.005591, 4.359433], [7.980496, 2.659332, 5.598494], [7.978776, 7.524639, 16.390921], [6.527115, 1.281338, 15.787666], [7.978882, 3.654139, 15.064423], [6.527115, 6.084542, 14.323422], [7.978979, -0.183219, 13.694946], [6.527115, 2.22544, 13.032557], [7.97887, 4.640507, 12.300967], [6.527115, 7.060615, 11.633413], [7.980164, 0.775591, 10.974196], [6.527115, 3.193457, 10.293413], [7.979002, 5.607632, 9.563581], [6.527115, 8.019266, 8.929317], [7.981835, 1.749695, 8.274097], [6.527115, 4.172299, 7.52801], [7.995524, 6.54542, 6.82409], [6.527115, 0.319372, 6.247953]]}, "relaxed_by_dft_angstrom": {"symbols": ["Ag", "Ag", "Ag", "Ag", "Ag", "Ag", "Ag", "Ag", "Ag", "Ag", "Ag", "Ag", "Ag", "Ag", "Ag", "Ag", "Ag", "Ag", "Ag", "Ag", "Ag", "Ag", "Ag", "Ag", "Ag", "Ag", "Ag", "Ag", "Ag", "Ag", "Ag", "Ag", "Ag", "Ag", "Ag", "Ag", "Ag", "Ag", "Ag", "Ag", "Ag", "Ag", "Ag", "Ag", "Ag", "Ag", "Ag", "Ag", "Ag", "Ag", "Ag", "Ag", "Ag", "Ag", "Ag", "Ag", "Ag", "Ag", "Ag", "Ag", "Ag", "Ag", "Ag", "Ag", "Ag", "Ag", "Ag", "Ag", "Ag", "Ag", "Ag", "Ag", "Ag", "Ag", "Ag", "Ag", "Ag", "Ag", "Sn", "Ag", "Ag", "Ag", "Ag", "Ag", "Ag", "Ag", "Ag", "Ag", "Ag", "Ag", "Ag", "Ag", "Ag", "Ag", "Ag", "Ag"], "cell": [[8.707596, 0.0, 0.0], [0.0, 8.707596, 0.0], [0.0, -0.87076, 22.539511]], "positions": [[0.723086, 5.169704, 16.985529], [2.173317, 0.866136, 18.204776], [0.722512, 3.195952, 18.86037], [2.173317, 5.671609, 19.39843], [0.72292, -0.656042, 20.118558], [2.173317, 1.749037, 20.90655], [0.721269, 4.208252, 21.519131], [2.173317, 6.639776, 22.147145], [0.724105, 1.190377, 0.396005], [2.173317, 3.608454, 1.046783], [0.728479, 6.074262, 1.645813], [2.173317, 8.490918, 2.418791], [0.722708, 2.15002, 3.177261], [2.173317, 4.624917, 3.698353], [0.756636, 6.975836, 4.35965], [2.173317, 2.670524, 5.59179], [2.173317, 7.525777, 16.3921], [0.722861, 1.281947, 15.786171], [2.173317, 3.655524, 15.063495], [0.722481, 6.085246, 14.320848], [2.173317, -0.182903, 13.691753], [0.723448, 2.226061, 13.029206], [2.173317, 4.64218, 12.299184], [0.721767, 7.06369, 11.624447], [2.173317, 0.772031, 10.963733], [0.722839, 3.19468, 10.290323], [2.173317, 5.612264, 9.561361], [0.72061, 8.021077, 8.900038], [2.173317, 1.753623, 8.265801], [0.723209, 4.176239, 7.52476], [2.173317, 6.549483, 6.804313], [0.731753, 0.309486, 6.194257], [3.623548, 5.169704, 16.985529], [5.07452, 0.864356, 18.202995], [3.624122, 3.195952, 18.86037], [5.075489, 5.672664, 19.393928], [3.623714, -0.656042, 20.118558], [5.074206, 1.748122, 20.900904], [3.625365, 4.208252, 21.519131], [5.073369, 6.637919, 22.140193], [3.622529, 1.190377, 0.396005], [5.073229, 3.598888, 1.04664], [3.618155, 6.074262, 1.645813], [5.063652, 8.499601, 2.396775], [3.623927, 2.15002, 3.177261], [5.066024, 4.61925, 3.708649], [3.589998, 6.975836, 4.35965], [5.073735, 2.659332, 5.598494], [5.075454, 7.524639, 16.390921], [3.623773, 1.281947, 15.786171], [5.075348, 3.654139, 15.064423], [3.624153, 6.085246, 14.320848], [5.075252, -0.183219, 13.694946], [3.623186, 2.226061, 13.029206], [5.075361, 4.640507, 12.300967], [3.624867, 7.06369, 11.624447], [5.074066, 0.775591, 10.974196], [3.623795, 3.19468, 10.290323], [5.075228, 5.607632, 9.563581], [3.626025, 8.021077, 8.900038], [5.072395, 1.749695, 8.274097], [3.623425, 4.176239, 7.52476], [5.058706, 6.54542, 6.82409], [3.614881, 0.309486, 6.194257], [6.527115, 5.169961, 16.985202], [7.97971, 0.864356, 18.202995], [6.527115, 3.193471, 18.855105], [7.978741, 5.672664, 19.393928], [6.527115, -0.657196, 20.113677], [7.980025, 1.748122, 20.900904], [6.527115, 4.203909, 21.50822], [7.980861, 6.637919, 22.140193], [6.527115, 1.191912, 0.381623], [7.981002, 3.598888, 1.04664], [6.527115, 6.054789, 1.611748], [7.990578, 8.499601, 2.396775], [6.527115, 2.147436, 3.175347], [7.988206, 4.61925, 3.708649], [6.527115, 7.005591, 4.359433], [7.980496, 2.659332, 5.598494], [7.978776, 7.524639, 16.390921], [6.527115, 1.281338, 15.787666], [7.978882, 3.654139, 15.064423], [6.527115, 6.084542, 14.323422], [7.978979, -0.183219, 13.694946], [6.527115, 2.22544, 13.032557], [7.97887, 4.640507, 12.300967], [6.527115, 7.060615, 11.633413], [7.980164, 0.775591, 10.974196], [6.527115, 3.193457, 10.293413], [7.979002, 5.607632, 9.563581], [6.527115, 8.019266, 8.929317], [7.981835, 1.749695, 8.274097], [6.527115, 4.172299, 7.52801], [7.995524, 6.54542, 6.82409], [6.527115, 0.319372, 6.247953]]}}, {"cell": "Σ9(221) tilt boundary with one Sn", "site": "in place of one Ag, 0.1 Å from site 4, with like sites only 2.90 Å apart, 11 neighbours at 2.87–3.02 Å and the next at 3.56", "energy_from_the_grain_eV": -0.003, "k_mesh": [4, 4, 2], "energy_eV": -728408.5753674244, "stress_GPa": [[0.4719, -0.0, -0.0], [-0.0, -0.5186, 0.0808], [-0.0, 0.0808, -0.2259]], "total_site_moment_bohr_magnetons": 0.0, "start_made_by": "relaxation in the learned potential PET-OMat", "start_angstrom": {"symbols": ["Ag", "Ag", "Ag", "Ag", "Ag", "Ag", "Ag", "Ag", "Ag", "Ag", "Ag", "Ag", "Ag", "Ag", "Ag", "Ag", "Ag", "Sn", "Ag", "Ag", "Ag", "Ag", "Ag", "Ag", "Ag", "Ag", "Ag", "Ag", "Ag", "Ag", "Ag", "Ag", "Ag", "Ag", "Ag", "Ag", "Ag", "Ag", "Ag", "Ag", "Ag", "Ag", "Ag", "Ag", "Ag", "Ag", "Ag", "Ag", "Ag", "Ag", "Ag", "Ag", "Ag", "Ag", "Ag", "Ag", "Ag", "Ag", "Ag", "Ag", "Ag", "Ag", "Ag", "Ag", "Ag", "Ag", "Ag", "Ag", "Ag", "Ag", "Ag", "Ag", "Ag", "Ag", "Ag", "Ag", "Ag", "Ag", "Ag", "Ag", "Ag", "Ag", "Ag", "Ag", "Ag", "Ag", "Ag", "Ag", "Ag", "Ag", "Ag", "Ag", "Ag", "Ag", "Ag", "Ag"], "cell": [[8.707596, 0.0, 0.0], [0.0, 8.707596, 0.0], [0.0, -0.87076, 22.539511]], "positions": [[0.722051, 5.163172, 16.991548], [2.189898, 0.841948, 18.250509], [0.722051, 3.200847, 18.895875], [2.175392, 5.684777, 19.397193], [0.722051, -0.663044, 20.16059], [2.174333, 1.74692, 20.933615], [0.722051, 4.219492, 21.532854], [2.174483, 6.635869, 22.173743], [0.722051, 1.187445, 0.428439], [2.173143, 3.615526, 1.060262], [0.722051, 6.079583, 1.667196], [2.173848, 8.484027, 2.448605], [0.722051, 2.152782, 3.180914], [2.173212, 4.635926, 3.714863], [0.722051, 6.969415, 4.363692], [2.174324, 2.66277, 5.586907], [2.192979, 7.499302, 16.398391], [0.722051, 1.341838, 15.828817], [2.188718, 3.691651, 15.032356], [0.722051, 6.095468, 14.309145], [2.182165, -0.197022, 13.65943], [0.722051, 2.231015, 12.971509], [2.174451, 4.650499, 12.28001], [0.722051, 7.061516, 11.594867], [2.176696, 0.768425, 10.936778], [0.722051, 3.197337, 10.265294], [2.174586, 5.609975, 9.540806], [0.722051, 8.01553, 8.87142], [2.173762, 1.747512, 8.248576], [0.722051, 4.179334, 7.506901], [2.173689, 6.548329, 6.781095], [0.722051, 0.307083, 6.176376], [3.632143, 5.156959, 16.990899], [5.075849, 0.846603, 18.232317], [3.627778, 3.19298, 18.879549], [5.075849, 5.675408, 19.40569], [3.626163, -0.661545, 20.156248], [5.075849, 1.747037, 20.926804], [3.623167, 4.215329, 21.528428], [5.075849, 6.634666, 22.172924], [3.626096, 1.187269, 0.426807], [5.075849, 3.616594, 1.057092], [3.624608, 6.077858, 1.66618], [5.075849, 8.483275, 2.448728], [3.625178, 2.153592, 3.179249], [5.075849, 4.634879, 3.714522], [3.625273, 6.969057, 4.365088], [5.075849, 2.66231, 5.589341], [5.075849, 7.521015, 16.393971], [3.652353, 1.285506, 15.79397], [5.075849, 3.659698, 15.044093], [3.629032, 6.086673, 14.313275], [5.075849, -0.185123, 13.682984], [3.631103, 2.223637, 13.006065], [5.075849, 4.643234, 12.286787], [3.626955, 7.062105, 11.607605], [5.075849, 0.76658, 10.949641], [3.624383, 3.193633, 10.274568], [5.075849, 5.606656, 9.547914], [3.625895, 8.01385, 8.877725], [5.075849, 1.746458, 8.25481], [3.62476, 4.177662, 7.510429], [5.075849, 6.547287, 6.78444], [3.625219, 0.305396, 6.180428], [6.519555, 5.156959, 16.990899], [7.9618, 0.841948, 18.250509], [6.52392, 3.19298, 18.879549], [7.976306, 5.684777, 19.397193], [6.525535, -0.661545, 20.156248], [7.977365, 1.74692, 20.933615], [6.528531, 4.215329, 21.528428], [7.977215, 6.635869, 22.173743], [6.525603, 1.187269, 0.426807], [7.978555, 3.615526, 1.060262], [6.52709, 6.077858, 1.66618], [7.977851, 8.484027, 2.448605], [6.52652, 2.153592, 3.179249], [7.978486, 4.635926, 3.714863], [6.526425, 6.969057, 4.365088], [7.977374, 2.66277, 5.586907], [7.958719, 7.499302, 16.398391], [6.499345, 1.285506, 15.79397], [7.96298, 3.691651, 15.032356], [6.522666, 6.086673, 14.313275], [7.969533, -0.197022, 13.65943], [6.520595, 2.223637, 13.006065], [7.977247, 4.650499, 12.28001], [6.524743, 7.062105, 11.607605], [7.975002, 0.768425, 10.936778], [6.527316, 3.193633, 10.274568], [7.977112, 5.609975, 9.540806], [6.525803, 8.01385, 8.877725], [7.977936, 1.747512, 8.248576], [6.526938, 4.177662, 7.510429], [7.978009, 6.548329, 6.781095], [6.526479, 0.305396, 6.180428]]}, "relaxed_by_dft_angstrom": {"symbols": ["Ag", "Ag", "Ag", "Ag", "Ag", "Ag", "Ag", "Ag", "Ag", "Ag", "Ag", "Ag", "Ag", "Ag", "Ag", "Ag", "Ag", "Sn", "Ag", "Ag", "Ag", "Ag", "Ag", "Ag", "Ag", "Ag", "Ag", "Ag", "Ag", "Ag", "Ag", "Ag", "Ag", "Ag", "Ag", "Ag", "Ag", "Ag", "Ag", "Ag", "Ag", "Ag", "Ag", "Ag", "Ag", "Ag", "Ag", "Ag", "Ag", "Ag", "Ag", "Ag", "Ag", "Ag", "Ag", "Ag", "Ag", "Ag", "Ag", "Ag", "Ag", "Ag", "Ag", "Ag", "Ag", "Ag", "Ag", "Ag", "Ag", "Ag", "Ag", "Ag", "Ag", "Ag", "Ag", "Ag", "Ag", "Ag", "Ag", "Ag", "Ag", "Ag", "Ag", "Ag", "Ag", "Ag", "Ag", "Ag", "Ag", "Ag", "Ag", "Ag", "Ag", "Ag", "Ag", "Ag"], "cell": [[8.707596, 0.0, 0.0], [0.0, 8.707596, 0.0], [0.0, -0.87076, 22.539511]], "positions": [[0.722051, 5.169225, 16.990148], [2.196402, 0.838561, 18.250072], [0.722051, 3.196541, 18.876627], [2.174288, 5.689736, 19.391675], [0.722051, -0.665502, 20.153313], [2.17436, 1.750495, 20.926945], [0.722051, 4.218528, 21.523235], [2.173847, 6.635511, 22.179324], [0.722051, 1.189703, 0.422619], [2.173983, 3.613955, 1.064471], [0.722051, 6.074346, 1.6695], [2.173924, 8.488994, 2.453062], [0.722051, 2.142635, 3.18766], [2.174322, 4.632798, 3.724598], [0.722051, 6.966529, 4.360216], [2.176096, 2.661756, 5.58942], [2.19249, 7.504734, 16.402351], [0.722051, 1.338726, 15.8403], [2.187721, 3.684057, 15.042935], [0.722051, 6.093952, 14.313262], [2.175245, -0.190504, 13.673334], [0.722051, 2.232294, 12.980961], [2.174075, 4.643089, 12.288856], [0.722051, 7.060816, 11.59911], [2.17432, 0.770414, 10.944764], [0.722051, 3.198067, 10.263913], [2.173828, 5.608224, 9.54395], [0.722051, 8.016104, 8.868099], [2.173668, 1.743854, 8.246781], [0.722051, 4.182352, 7.498048], [2.172966, 6.547268, 6.778552], [0.722051, 0.3068, 6.161336], [3.632588, 5.164118, 16.988344], [5.075849, 0.846746, 18.231006], [3.627481, 3.195742, 18.864872], [5.075849, 5.682087, 19.403186], [3.626387, -0.667649, 20.149988], [5.075849, 1.749341, 20.918738], [3.624082, 4.216827, 21.520906], [5.075849, 6.636408, 22.179953], [3.626599, 1.189253, 0.420872], [5.075849, 3.617056, 1.059371], [3.624599, 6.074638, 1.669022], [5.075849, 8.488205, 2.454115], [3.625631, 2.14454, 3.183916], [5.075849, 4.631175, 3.722691], [3.625535, 6.967567, 4.362636], [5.075849, 2.660569, 5.591027], [5.075849, 7.526364, 16.398409], [3.653637, 1.288883, 15.79628], [5.075849, 3.655158, 15.051904], [3.626433, 6.087015, 14.312988], [5.075849, -0.184001, 13.688075], [3.632347, 2.2243, 13.004953], [5.075849, 4.637656, 12.289543], [3.623755, 7.064939, 11.612768], [5.075849, 0.76904, 10.950556], [3.624427, 3.195245, 10.267181], [5.075849, 5.609302, 9.551702], [3.625376, 8.014475, 8.875156], [5.075849, 1.744119, 8.251775], [3.625167, 4.184151, 7.502323], [5.075849, 6.545557, 6.782023], [3.625441, 0.304155, 6.168895], [6.51911, 5.164118, 16.988344], [7.955296, 0.838561, 18.250072], [6.524217, 3.195742, 18.864872], [7.97741, 5.689736, 19.391675], [6.525311, -0.667649, 20.149988], [7.977338, 1.750495, 20.926945], [6.527616, 4.216827, 21.520906], [7.977851, 6.635511, 22.179324], [6.525099, 1.189253, 0.420872], [7.977715, 3.613955, 1.064471], [6.527099, 6.074638, 1.669022], [7.977775, 8.488994, 2.453062], [6.526067, 2.14454, 3.183916], [7.977376, 4.632798, 3.724598], [6.526163, 6.967567, 4.362636], [7.975603, 2.661756, 5.58942], [7.959209, 7.504734, 16.402351], [6.498061, 1.288883, 15.79628], [7.963977, 3.684057, 15.042935], [6.525265, 6.087015, 14.312988], [7.976453, -0.190504, 13.673334], [6.519351, 2.2243, 13.004953], [7.977623, 4.643089, 12.288856], [6.527943, 7.064939, 11.612768], [7.977378, 0.770414, 10.944764], [6.527271, 3.195245, 10.267181], [7.97787, 5.608224, 9.54395], [6.526322, 8.014475, 8.875156], [7.97803, 1.743854, 8.246781], [6.526531, 4.184151, 7.502323], [7.978732, 6.547268, 6.778552], [6.526257, 0.304155, 6.168895]]}}, {"cell": "Σ9(221) tilt boundary with one Sn", "site": "in place of one Ag, 0.1 Å from site 7, with like sites only 2.90 Å apart, 11 neighbours at 2.87–3.00 Å and the next at 4.05", "energy_from_the_grain_eV": 0.006, "k_mesh": [4, 4, 2], "energy_eV": -728408.5665457215, "stress_GPa": [[0.442, -0.0, -0.0], [-0.0, -0.6238, 0.0423], [-0.0, 0.0423, -0.1467]], "total_site_moment_bohr_magnetons": 0.0, "start_made_by": "relaxation in the learned potential PET-OMat", "start_angstrom": {"symbols": ["Ag", "Ag", "Ag", "Ag", "Ag", "Ag", "Ag", "Ag", "Ag", "Ag", "Ag", "Ag", "Ag", "Ag", "Ag", "Ag", "Ag", "Ag", "Ag", "Ag", "Ag", "Ag", "Ag", "Ag", "Ag", "Ag", "Ag", "Ag", "Ag", "Sn", "Ag", "Ag", "Ag", "Ag", "Ag", "Ag", "Ag", "Ag", "Ag", "Ag", "Ag", "Ag", "Ag", "Ag", "Ag", "Ag", "Ag", "Ag", "Ag", "Ag", "Ag", "Ag", "Ag", "Ag", "Ag", "Ag", "Ag", "Ag", "Ag", "Ag", "Ag", "Ag", "Ag", "Ag", "Ag", "Ag", "Ag", "Ag", "Ag", "Ag", "Ag", "Ag", "Ag", "Ag", "Ag", "Ag", "Ag", "Ag", "Ag", "Ag", "Ag", "Ag", "Ag", "Ag", "Ag", "Ag", "Ag", "Ag", "Ag", "Ag", "Ag", "Ag", "Ag", "Ag", "Ag", "Ag"], "cell": [[8.707596, 0.0, 0.0], [0.0, 8.707596, 0.0], [0.0, -0.87076, 22.539511]], "positions": [[0.722051, 5.166535, 16.990771], [2.173778, 0.860796, 18.213615], [0.722051, 3.192595, 18.86546], [2.17377, 5.674168, 19.398477], [0.722051, -0.657993, 20.130941], [2.173132, 1.747068, 20.913017], [0.722051, 4.212835, 21.518239], [2.173837, 6.636893, 22.155716], [0.722051, 1.184563, 0.407416], [2.173371, 3.612826, 1.042994], [0.722051, 6.078699, 1.652039], [2.174024, 8.479927, 2.432083], [0.722051, 2.147446, 3.159332], [2.175091, 4.631946, 3.694567], [0.722051, 6.969818, 4.353023], [2.195989, 2.638669, 5.558911], [2.17401, 7.523487, 16.398681], [0.722051, 1.281949, 15.79605], [2.173451, 3.652445, 15.068167], [0.722051, 6.084656, 14.329762], [2.174197, -0.18194, 13.701522], [0.722051, 2.222163, 13.033313], [2.174806, 4.63819, 12.31032], [0.722051, 7.066362, 11.640715], [2.175191, 0.769661, 10.971269], [0.722051, 3.185149, 10.300151], [2.18969, 5.627137, 9.593074], [0.722051, 8.024211, 8.907487], [2.18741, 1.722974, 8.263296], [0.722051, 4.217738, 7.454759], [2.195067, 6.593954, 6.785374], [0.722051, 0.302404, 6.175746], [3.625677, 5.166435, 16.988735], [5.075849, 0.861614, 18.212308], [3.624313, 3.193197, 18.864824], [5.075849, 5.674018, 19.398726], [3.625079, -0.65695, 20.130701], [5.075849, 1.747799, 20.912717], [3.624382, 4.212561, 21.518445], [5.075849, 6.636584, 22.154392], [3.624783, 1.186413, 0.406647], [5.075849, 3.61418, 1.047055], [3.626502, 6.075881, 1.653546], [5.075849, 8.47906, 2.426911], [3.626858, 2.145074, 3.160331], [5.075849, 4.628093, 3.711712], [3.628506, 6.967864, 4.353108], [5.075849, 2.647913, 5.577031], [5.075849, 7.52501, 16.39587], [3.624434, 1.282652, 15.792869], [5.075849, 3.65295, 15.060762], [3.62594, 6.086553, 14.325838], [5.075849, -0.178481, 13.697091], [3.623869, 2.22469, 13.027081], [5.075849, 4.642688, 12.298824], [3.628468, 7.067442, 11.632925], [5.075849, 0.774832, 10.962582], [3.629301, 3.191658, 10.28761], [5.075849, 5.614647, 9.560446], [3.630252, 8.023697, 8.89949], [5.075849, 1.75089, 8.254112], [3.650951, 4.186132, 7.507515], [5.075849, 6.565029, 6.790452], [3.629405, 0.299613, 6.17955], [6.526022, 5.166435, 16.988735], [7.97792, 0.860796, 18.213615], [6.527385, 3.193197, 18.864824], [7.977928, 5.674168, 19.398477], [6.526619, -0.65695, 20.130701], [7.978566, 1.747068, 20.913017], [6.527316, 4.212561, 21.518445], [7.977861, 6.636893, 22.155716], [6.526915, 1.186413, 0.406647], [7.978327, 3.612826, 1.042994], [6.525196, 6.075881, 1.653546], [7.977674, 8.479927, 2.432083], [6.52484, 2.145074, 3.160331], [7.976607, 4.631946, 3.694567], [6.523192, 6.967864, 4.353108], [7.955709, 2.638669, 5.558911], [7.977688, 7.523487, 16.398681], [6.527264, 1.282652, 15.792869], [7.978247, 3.652445, 15.068167], [6.525758, 6.086553, 14.325838], [7.977501, -0.18194, 13.701522], [6.527829, 2.22469, 13.027081], [7.976892, 4.63819, 12.31032], [6.52323, 7.067442, 11.632925], [7.976507, 0.769661, 10.971269], [6.522398, 3.191658, 10.28761], [7.962008, 5.627137, 9.593074], [6.521446, 8.023697, 8.89949], [7.964288, 1.722974, 8.263296], [6.500747, 4.186132, 7.507515], [7.956631, 6.593954, 6.785374], [6.522294, 0.299613, 6.17955]]}, "relaxed_by_dft_angstrom": {"symbols": ["Ag", "Ag", "Ag", "Ag", "Ag", "Ag", "Ag", "Ag", "Ag", "Ag", "Ag", "Ag", "Ag", "Ag", "Ag", "Ag", "Ag", "Ag", "Ag", "Ag", "Ag", "Ag", "Ag", "Ag", "Ag", "Ag", "Ag", "Ag", "Ag", "Sn", "Ag", "Ag", "Ag", "Ag", "Ag", "Ag", "Ag", "Ag", "Ag", "Ag", "Ag", "Ag", "Ag", "Ag", "Ag", "Ag", "Ag", "Ag", "Ag", "Ag", "Ag", "Ag", "Ag", "Ag", "Ag", "Ag", "Ag", "Ag", "Ag", "Ag", "Ag", "Ag", "Ag", "Ag", "Ag", "Ag", "Ag", "Ag", "Ag", "Ag", "Ag", "Ag", "Ag", "Ag", "Ag", "Ag", "Ag", "Ag", "Ag", "Ag", "Ag", "Ag", "Ag", "Ag", "Ag", "Ag", "Ag", "Ag", "Ag", "Ag", "Ag", "Ag", "Ag", "Ag", "Ag", "Ag"], "cell": [[8.707596, 0.0, 0.0], [0.0, 8.707596, 0.0], [0.0, -0.87076, 22.539511]], "positions": [[0.722051, 5.169108, 16.98946], [2.173973, 0.860552, 18.216252], [0.722051, 3.194393, 18.851192], [2.174213, 5.683794, 19.393621], [0.722051, -0.662622, 20.126081], [2.173808, 1.750209, 20.907966], [0.722051, 4.215257, 21.510723], [2.174528, 6.635667, 22.161797], [0.722051, 1.182958, 0.401597], [2.173608, 3.611171, 1.045371], [0.722051, 6.076487, 1.656268], [2.174592, 8.485782, 2.440868], [0.722051, 2.142542, 3.162869], [2.176998, 4.629051, 3.699108], [0.722051, 6.967795, 4.351836], [2.196098, 2.63283, 5.560699], [2.173465, 7.525786, 16.40904], [0.722051, 1.284029, 15.797695], [2.173517, 3.647359, 15.076625], [0.722051, 6.086473, 14.331586], [2.173491, -0.180803, 13.705043], [0.722051, 2.226137, 13.024699], [2.172989, 4.636756, 12.310223], [0.722051, 7.069208, 11.637539], [2.174569, 0.776351, 10.969021], [0.722051, 3.193356, 10.281063], [2.187636, 5.627748, 9.590869], [0.722051, 8.028957, 8.902142], [2.186385, 1.721958, 8.261175], [0.722051, 4.207258, 7.460484], [2.192481, 6.584059, 6.788731], [0.722051, 0.295761, 6.172265], [3.626008, 5.171103, 16.986625], [5.075849, 0.859134, 18.214466], [3.625025, 3.195398, 18.850625], [5.075849, 5.68509, 19.393443], [3.625159, -0.661337, 20.127341], [5.075849, 1.751431, 20.909433], [3.625112, 4.213251, 21.512684], [5.075849, 6.636276, 22.16129], [3.625209, 1.185417, 0.40261], [5.075849, 3.612815, 1.054788], [3.627219, 6.075468, 1.659062], [5.075849, 8.484964, 2.439806], [3.627161, 2.140366, 3.164411], [5.075849, 4.628525, 3.72588], [3.625837, 6.966243, 4.355968], [5.075849, 2.641397, 5.580802], [5.075849, 7.527703, 16.40341], [3.62425, 1.284346, 15.795703], [5.075849, 3.648343, 15.070991], [3.625345, 6.088936, 14.327118], [5.075849, -0.178346, 13.69816], [3.623864, 2.226416, 13.024763], [5.075849, 4.642019, 12.303722], [3.626993, 7.068556, 11.630307], [5.075849, 0.77707, 10.960382], [3.630525, 3.197023, 10.282297], [5.075849, 5.61455, 9.558326], [3.627493, 8.024852, 8.895614], [5.075849, 1.749801, 8.256049], [3.649146, 4.185047, 7.500619], [5.075849, 6.554765, 6.787687], [3.627551, 0.293418, 6.178173], [6.52569, 5.171103, 16.986625], [7.977725, 0.860552, 18.216252], [6.526673, 3.195398, 18.850625], [7.977485, 5.683794, 19.393621], [6.526539, -0.661337, 20.127341], [7.97789, 1.750209, 20.907966], [6.526586, 4.213251, 21.512684], [7.97717, 6.635667, 22.161797], [6.526489, 1.185417, 0.40261], [7.97809, 3.611171, 1.045371], [6.524479, 6.075468, 1.659062], [7.977106, 8.485782, 2.440868], [6.524537, 2.140366, 3.164411], [7.9747, 4.629051, 3.699108], [6.525861, 6.966243, 4.355968], [7.955601, 2.63283, 5.560699], [7.978233, 7.525786, 16.40904], [6.527448, 1.284346, 15.795703], [7.978181, 3.647359, 15.076625], [6.526354, 6.088936, 14.327118], [7.978207, -0.180803, 13.705043], [6.527834, 2.226416, 13.024763], [7.978709, 4.636756, 12.310223], [6.524705, 7.068556, 11.630307], [7.977129, 0.776351, 10.969021], [6.521173, 3.197023, 10.282297], [7.964062, 5.627748, 9.590869], [6.524205, 8.024852, 8.895614], [7.965313, 1.721958, 8.261175], [6.502552, 4.185047, 7.500619], [7.959217, 6.584059, 6.788731], [6.524147, 0.293418, 6.178173]]}}, {"cell": "clean Σ5(100) twist boundary", "dft_version": "0.2.0", "k_mesh": [4, 4, 2], "energy_eV": -760389.0121489483, "stress_GPa": [[1.06, -0.0286, 0.0035], [-0.0286, 1.1029, 0.0017], [0.0035, 0.0017, 0.3469]], "total_site_moment_bohr_magnetons": 0.0, "start_made_by": "relaxation in the learned potential PET-OMat", "start_angstrom": {"symbols": ["Ag", "Ag", "Ag", "Ag", "Ag", "Ag", "Ag", "Ag", "Ag", "Ag", "Ag", "Ag", "Ag", "Ag", "Ag", "Ag", "Ag", "Ag", "Ag", "Ag", "Ag", "Ag", "Ag", "Ag", "Ag", "Ag", "Ag", "Ag", "Ag", "Ag", "Ag", "Ag", "Ag", "Ag", "Ag", "Ag", "Ag", "Ag", "Ag", "Ag", "Ag", "Ag", "Ag", "Ag", "Ag", "Ag", "Ag", "Ag", "Ag", "Ag", "Ag", "Ag", "Ag", "Ag", "Ag", "Ag", "Ag", "Ag", "Ag", "Ag", "Ag", "Ag", "Ag", "Ag", "Ag", "Ag", "Ag", "Ag", "Ag", "Ag", "Ag", "Ag", "Ag", "Ag", "Ag", "Ag", "Ag", "Ag", "Ag", "Ag", "Ag", "Ag", "Ag", "Ag", "Ag", "Ag", "Ag", "Ag", "Ag", "Ag", "Ag", "Ag", "Ag", "Ag", "Ag", "Ag", "Ag", "Ag", "Ag", "Ag"], "cell": [[8.707596, -2.902532, 0.0], [2.902532, 8.707596, 0.0], [2.322026, 1.161013, 21.199068]], "positions": [[11.021211, 4.079211, 16.88076], [5.206446, 4.1582, 17.155065], [5.296016, 6.994522, 17.153913], [2.237293, 1.16633, 17.154943], [11.03289, 1.100667, 17.155405], [12.455213, 5.500447, 19.139728], [6.668747, 5.534104, 19.210138], [9.589259, 2.657854, 19.149111], [3.795747, 2.606174, 19.139265], [3.732892, 5.552141, 19.139755], [-0.008127, 0.016319, 0.010571], [8.709951, 0.014754, 0.010355], [8.705249, 2.922838, 0.026208], [5.210651, 4.075877, 21.194002], [2.883923, 5.822948, 0.010787], [1.460686, 1.498269, 2.080482], [10.183007, 1.446574, 2.080454], [10.120153, 4.392542, 2.080945], [4.32664, 4.340861, 2.071099], [7.247153, 1.464612, 2.010072], [2.894688, 2.919504, 4.33945], [2.883009, 5.898048, 4.064805], [11.678606, 5.832385, 4.065267], [8.619883, 0.004194, 4.066297], [8.709453, 2.840515, 4.065145], [4.288993, 7.327638, 14.664679], [9.570921, -0.274099, 14.938984], [9.044216, 3.734495, 14.664339], [11.366513, 2.102775, 14.664801], [4.868726, 3.152712, 14.665831], [9.279566, 1.719918, 12.680479], [2.859581, 2.92118, 12.670633], [11.018485, 4.080808, 12.609606], [4.670999, 5.236505, 12.680016], [12.765568, 6.440314, 12.679989], [11.311748, 2.048092, 10.610105], [4.931215, 3.218429, 10.609889], [4.352328, 7.274881, 10.625742], [9.563571, -0.276166, 10.594468], [8.984685, 3.780286, 10.610321], [4.636334, 5.278797, 8.539731], [1.150331, 0.558401, 8.540221], [9.2449, 1.762211, 8.540194], [2.897414, 2.917907, 8.610604], [11.056318, 4.077535, 8.549577], [9.626907, -0.328923, 6.555531], [9.047174, 3.846004, 6.554378], [2.549387, 4.89594, 6.555409], [4.871683, 3.26422, 6.555871], [4.344979, 7.272814, 6.281226], [5.216147, 1.176679, 16.88076], [11.01151, 7.060732, 17.155065], [8.198548, 1.189458, 17.153913], [8.042357, 4.068862, 17.154943], [8.130358, 6.905731, 17.155405], [6.650149, 2.597915, 19.139728], [9.571279, -0.27096, 19.210138], [6.686728, 8.462918, 19.149111], [9.600811, 5.508705, 19.139265], [6.635424, -0.252923, 19.139755], [5.796937, 2.918851, 0.010571], [5.807419, 5.819818, 0.010355], [2.900185, 0.020306, 0.026208], [11.015715, 6.978409, 21.194002], [5.786455, 0.017884, 0.010787], [7.26575, 4.400801, 2.080482], [7.280476, 7.251638, 2.080454], [4.315089, 1.49001, 2.080945], [7.229172, -1.464203, 2.071099], [4.344621, 7.269675, 2.010072], [8.699752, 5.822036, 4.33945], [5.785541, 0.092984, 4.064805], [5.873543, 2.929853, 4.065267], [5.717351, 5.809258, 4.066297], [2.904389, -0.062016, 4.065145], [7.191525, 1.522574, 14.664679], [6.668389, 5.530965, 14.938984], [3.239152, 0.831964, 14.664339], [8.463981, 7.907839, 14.664801], [10.673789, 6.055243, 14.665831], [6.377034, 7.524982, 12.680479], [8.664645, 5.823712, 12.670633], [5.213421, 1.178276, 12.609606], [7.573531, -0.568559, 12.680016], [6.960504, 3.537782, 12.679989], [5.506684, -0.85444, 10.610105], [10.736278, 6.120961, 10.609889], [7.25486, 1.469817, 10.625742], [6.661039, 5.528898, 10.594468], [3.179621, 0.877754, 10.610321], [7.538866, -0.526266, 8.539731], [6.955395, 3.460933, 8.540221], [6.342368, 7.567275, 8.540194], [8.702478, 5.820439, 8.610604], [5.251254, 1.175003, 8.549577], [6.724375, 5.476141, 6.555531], [3.24211, 0.943472, 6.554378], [5.451919, -0.909124, 6.555409], [10.676747, 6.166752, 6.555871], [7.247511, 1.46775, 6.281226]]}, "relaxed_by_dft_angstrom": {"symbols": ["Ag", "Ag", "Ag", "Ag", "Ag", "Ag", "Ag", "Ag", "Ag", "Ag", "Ag", "Ag", "Ag", "Ag", "Ag", "Ag", "Ag", "Ag", "Ag", "Ag", "Ag", "Ag", "Ag", "Ag", "Ag", "Ag", "Ag", "Ag", "Ag", "Ag", "Ag", "Ag", "Ag", "Ag", "Ag", "Ag", "Ag", "Ag", "Ag", "Ag", "Ag", "Ag", "Ag", "Ag", "Ag", "Ag", "Ag", "Ag", "Ag", "Ag", "Ag", "Ag", "Ag", "Ag", "Ag", "Ag", "Ag", "Ag", "Ag", "Ag", "Ag", "Ag", "Ag", "Ag", "Ag", "Ag", "Ag", "Ag", "Ag", "Ag", "Ag", "Ag", "Ag", "Ag", "Ag", "Ag", "Ag", "Ag", "Ag", "Ag", "Ag", "Ag", "Ag", "Ag", "Ag", "Ag", "Ag", "Ag", "Ag", "Ag", "Ag", "Ag", "Ag", "Ag", "Ag", "Ag", "Ag", "Ag", "Ag", "Ag"], "cell": [[8.707596, -2.902532, 0.0], [2.902532, 8.707596, 0.0], [2.322026, 1.161013, 21.199068]], "positions": [[11.021211, 4.079211, 16.88076], [5.206446, 4.1582, 17.155065], [5.296016, 6.994522, 17.153913], [2.237293, 1.16633, 17.154943], [11.03289, 1.100667, 17.155405], [12.455213, 5.500447, 19.139728], [6.668747, 5.534104, 19.210138], [9.58926, 2.657854, 19.149111], [3.795747, 2.606173, 19.139265], [3.732892, 5.552141, 19.139755], [-0.008127, 0.016319, 0.010571], [8.709951, 0.014754, 0.010355], [8.705249, 2.922838, 0.026208], [5.210651, 4.075877, 21.194002], [2.883923, 5.822948, 0.010787], [1.460686, 1.498269, 2.080482], [10.183007, 1.446574, 2.080455], [10.120153, 4.392542, 2.080945], [4.32664, 4.340861, 2.071099], [7.247153, 1.464611, 2.010072], [2.894688, 2.919504, 4.33945], [2.883009, 5.898048, 4.064805], [11.678607, 5.832385, 4.065267], [8.619883, 0.004194, 4.066297], [8.709453, 2.840515, 4.065145], [4.288993, 7.327638, 14.664679], [9.570921, -0.274099, 14.938984], [9.044217, 3.734495, 14.664339], [11.366513, 2.102775, 14.664801], [4.868726, 3.152711, 14.665831], [9.279566, 1.719918, 12.680479], [2.859581, 2.92118, 12.670633], [11.018485, 4.080808, 12.609606], [4.670999, 5.236505, 12.680016], [12.765568, 6.440314, 12.679989], [11.311748, 2.048092, 10.610105], [4.931215, 3.218429, 10.609889], [4.352328, 7.274881, 10.625742], [9.563571, -0.276166, 10.594468], [8.984685, 3.780286, 10.610321], [4.636334, 5.278797, 8.539731], [1.150331, 0.558401, 8.540221], [9.2449, 1.762211, 8.540194], [2.897414, 2.917907, 8.610604], [11.056318, 4.077535, 8.549577], [9.626907, -0.328923, 6.555531], [9.047174, 3.846004, 6.554379], [2.549387, 4.89594, 6.555409], [4.871683, 3.26422, 6.555871], [4.344979, 7.272814, 6.281226], [5.216147, 1.176679, 16.88076], [11.01151, 7.060732, 17.155065], [8.198548, 1.189458, 17.153913], [8.042357, 4.068862, 17.154943], [8.130358, 6.905731, 17.155405], [6.650149, 2.597915, 19.139728], [9.571279, -0.27096, 19.210138], [6.686728, 8.462918, 19.149111], [9.600811, 5.508705, 19.139265], [6.635424, -0.252923, 19.139755], [5.796937, 2.918851, 0.010571], [5.807419, 5.819818, 0.010355], [2.900185, 0.020306, 0.026208], [11.015715, 6.978409, 21.194002], [5.786455, 0.017884, 0.010787], [7.26575, 4.400801, 2.080482], [7.280475, 7.251638, 2.080455], [4.315089, 1.49001, 2.080945], [7.229172, -1.464203, 2.071099], [4.344621, 7.269675, 2.010072], [8.699752, 5.822036, 4.33945], [5.785541, 0.092984, 4.064805], [5.873543, 2.929853, 4.065267], [5.717351, 5.809258, 4.066297], [2.904389, -0.062017, 4.065145], [7.191525, 1.522574, 14.664679], [6.668389, 5.530965, 14.938984], [3.239153, 0.831963, 14.664339], [8.463981, 7.907839, 14.664801], [10.67379, 6.055243, 14.665831], [6.377034, 7.524982, 12.680479], [8.664645, 5.823712, 12.670633], [5.213421, 1.178276, 12.609606], [7.573531, -0.568559, 12.680016], [6.960504, 3.537782, 12.679989], [5.506684, -0.85444, 10.610105], [10.736279, 6.120961, 10.609889], [7.25486, 1.469817, 10.625742], [6.661039, 5.528898, 10.594468], [3.179621, 0.877754, 10.610321], [7.538866, -0.526267, 8.539731], [6.955395, 3.460933, 8.540221], [6.342368, 7.567275, 8.540194], [8.702478, 5.820439, 8.610604], [5.251254, 1.175003, 8.549577], [6.724375, 5.476141, 6.555531], [3.24211, 0.943472, 6.554379], [5.451919, -0.909124, 6.555409], [10.676747, 6.166752, 6.555871], [7.247511, 1.46775, 6.281226]]}}, {"cell": "Σ5(100) twist boundary with one Sn", "site": "in place of one Ag, 0.0 Å from site 2, 12 neighbours at 3.02–3.08 Å and the next at 4.03", "energy_from_the_grain_eV": -0.255, "k_mesh": [4, 4, 2], "energy_eV": -758823.8685790214, "stress_GPa": [[0.8094, -0.031, 0.0221], [-0.031, 0.8562, 0.0018], [0.0221, 0.0018, 0.0198]], "total_site_moment_bohr_magnetons": 0.0, "start_made_by": "relaxation in the learned potential PET-OMat", "start_angstrom": {"symbols": ["Ag", "Ag", "Ag", "Ag", "Ag", "Ag", "Ag", "Ag", "Ag", "Ag", "Ag", "Ag", "Ag", "Ag", "Ag", "Ag", "Ag", "Ag", "Ag", "Ag", "Ag", "Ag", "Ag", "Ag", "Ag", "Ag", "Ag", "Ag", "Ag", "Ag", "Ag", "Ag", "Ag", "Ag", "Ag", "Ag", "Ag", "Ag", "Ag", "Ag", "Ag", "Ag", "Ag", "Ag", "Ag", "Ag", "Ag", "Ag", "Ag", "Ag", "Sn", "Ag", "Ag", "Ag", "Ag", "Ag", "Ag", "Ag", "Ag", "Ag", "Ag", "Ag", "Ag", "Ag", "Ag", "Ag", "Ag", "Ag", "Ag", "Ag", "Ag", "Ag", "Ag", "Ag", "Ag", "Ag", "Ag", "Ag", "Ag", "Ag", "Ag", "Ag", "Ag", "Ag", "Ag", "Ag", "Ag", "Ag", "Ag", "Ag", "Ag", "Ag", "Ag", "Ag", "Ag", "Ag", "Ag", "Ag", "Ag", "Ag"], "cell": [[8.707596, -2.902532, 0.0], [2.902532, 8.707596, 0.0], [2.322026, 1.161013, 21.199068]], "positions": [[11.022956, 4.086369, 16.887978], [5.213907, 4.214927, 17.147576], [5.293541, 7.025619, 17.159743], [2.198967, 1.186023, 17.153099], [11.051828, 1.119397, 17.166779], [12.447029, 5.517468, 19.155883], [6.670493, 5.545798, 19.223667], [9.60343, 2.664203, 19.166783], [3.791416, 2.636986, 19.176445], [3.741817, 5.57621, 19.155206], [-0.011848, 0.03166, 0.031005], [8.716029, 0.029466, 0.0274], [8.708589, 2.934186, 0.045464], [5.217153, 4.093753, 21.213221], [2.882621, 5.836783, 0.02874], [1.464017, 1.511699, 2.091883], [10.187011, 1.458748, 2.095863], [10.121233, 4.40483, 2.096743], [4.328582, 4.351639, 2.086414], [7.250508, 1.475067, 2.024736], [2.896722, 2.925275, 4.347482], [2.883773, 5.910313, 4.077526], [11.683134, 5.845578, 4.07452], [8.621319, 0.015102, 4.075556], [8.710211, 2.849282, 4.073847], [4.285541, 7.308951, 14.662624], [9.570311, -0.274401, 14.928093], [9.04278, 3.740193, 14.666514], [11.351999, 2.099428, 14.662979], [4.863558, 3.176683, 14.642219], [9.281495, 1.723643, 12.669597], [2.852078, 2.918052, 12.660042], [11.015918, 4.077552, 12.605966], [4.661985, 5.23472, 12.669814], [12.761321, 6.42894, 12.671708], [11.30899, 2.045444, 10.603683], [4.928711, 3.215129, 10.608049], [4.349671, 7.269251, 10.620278], [9.562114, -0.280875, 10.589429], [8.985041, 3.777256, 10.603619], [4.635622, 5.274712, 8.538467], [1.150555, 0.553362, 8.540011], [9.243317, 1.756124, 8.539348], [2.896489, 2.913289, 8.61229], [11.05672, 4.072719, 8.546742], [9.626749, -0.336468, 6.559238], [9.045783, 3.842792, 6.561591], [2.548095, 4.890215, 6.558065], [4.869547, 3.25673, 6.563702], [4.346496, 7.272647, 6.284972], [5.217821, 1.183006, 16.878907], [10.999975, 7.064244, 17.161449], [8.247781, 1.197949, 17.145862], [8.052801, 4.066343, 17.165809], [8.128315, 6.872941, 17.151552], [6.673873, 2.617694, 19.175], [9.572805, -0.259407, 19.224258], [6.669276, 8.464383, 19.188682], [9.599793, 5.509044, 19.156577], [6.647299, -0.261641, 19.174107], [5.802313, 2.927613, 0.027824], [5.80671, 5.824047, 0.030425], [2.904451, 0.031546, 0.050693], [11.015663, 6.98674, 21.211394], [5.795703, 0.025784, 0.030614], [7.267602, 4.410654, 2.094949], [7.28395, 7.261246, 2.092636], [4.319841, 1.5022, 2.093653], [7.23115, -1.452933, 2.086003], [4.344143, 7.280182, 2.020876], [8.701467, 5.829428, 4.348935], [5.785436, 0.104443, 4.076465], [5.87675, 2.942537, 4.076771], [5.719067, 5.822575, 4.073257], [2.905224, -0.052005, 4.069521], [7.216965, 1.518492, 14.636404], [6.668718, 5.530957, 14.927906], [3.208448, 0.821734, 14.641415], [8.463664, 7.875815, 14.636413], [10.683296, 6.051903, 14.667991], [6.373223, 7.515059, 12.668341], [8.67096, 5.8162, 12.661363], [5.210455, 1.175245, 12.601361], [7.578612, -0.574936, 12.668168], [6.960928, 3.540587, 12.670115], [5.506888, -0.858971, 10.609201], [10.736359, 6.115668, 10.603397], [7.254591, 1.467246, 10.625069], [6.659933, 5.524604, 10.589544], [3.177748, 0.872384, 10.608558], [7.537296, -0.529821, 8.540256], [6.954201, 3.455962, 8.541991], [6.342177, 7.562104, 8.540836], [8.700622, 5.817725, 8.611149], [5.250913, 1.169513, 8.55393], [6.72332, 5.46869, 6.557845], [3.242455, 0.939655, 6.559773], [5.449959, -0.913225, 6.55925], [10.674578, 6.161978, 6.561401], [7.247237, 1.466345, 6.287001]]}, "relaxed_by_dft_angstrom": {"symbols": ["Ag", "Ag", "Ag", "Ag", "Ag", "Ag", "Ag", "Ag", "Ag", "Ag", "Ag", "Ag", "Ag", "Ag", "Ag", "Ag", "Ag", "Ag", "Ag", "Ag", "Ag", "Ag", "Ag", "Ag", "Ag", "Ag", "Ag", "Ag", "Ag", "Ag", "Ag", "Ag", "Ag", "Ag", "Ag", "Ag", "Ag", "Ag", "Ag", "Ag", "Ag", "Ag", "Ag", "Ag", "Ag", "Ag", "Ag", "Ag", "Ag", "Ag", "Sn", "Ag", "Ag", "Ag", "Ag", "Ag", "Ag", "Ag", "Ag", "Ag", "Ag", "Ag", "Ag", "Ag", "Ag", "Ag", "Ag", "Ag", "Ag", "Ag", "Ag", "Ag", "Ag", "Ag", "Ag", "Ag", "Ag", "Ag", "Ag", "Ag", "Ag", "Ag", "Ag", "Ag", "Ag", "Ag", "Ag", "Ag", "Ag", "Ag", "Ag", "Ag", "Ag", "Ag", "Ag", "Ag", "Ag", "Ag", "Ag", "Ag"], "cell": [[8.707596, -2.902532, 0.0], [2.902532, 8.707596, 0.0], [2.322026, 1.161013, 21.199068]], "positions": [[11.022956, 4.086369, 16.887978], [5.213907, 4.214927, 17.147576], [5.293541, 7.025619, 17.159743], [2.198967, 1.186023, 17.153099], [11.051828, 1.119397, 17.166779], [12.447029, 5.517468, 19.155883], [6.670493, 5.545798, 19.223667], [9.60343, 2.664203, 19.166783], [3.791416, 2.636986, 19.176445], [3.741817, 5.57621, 19.155206], [-0.011848, 0.03166, 0.031005], [8.716029, 0.029466, 0.0274], [8.708589, 2.934186, 0.045464], [5.217153, 4.093753, 21.213221], [2.882621, 5.836783, 0.02874], [1.464017, 1.511699, 2.091883], [10.187011, 1.458748, 2.095863], [10.121233, 4.40483, 2.096743], [4.328582, 4.351639, 2.086414], [7.250508, 1.475067, 2.024736], [2.896722, 2.925275, 4.347482], [2.883773, 5.910313, 4.077526], [11.683134, 5.845578, 4.07452], [8.621319, 0.015102, 4.075556], [8.710211, 2.849282, 4.073847], [4.285541, 7.308951, 14.662624], [9.570311, -0.274401, 14.928093], [9.04278, 3.740193, 14.666514], [11.351999, 2.099428, 14.662979], [4.863558, 3.176683, 14.642219], [9.281495, 1.723643, 12.669597], [2.852078, 2.918052, 12.660042], [11.015918, 4.077552, 12.605966], [4.661985, 5.23472, 12.669814], [12.761321, 6.42894, 12.671708], [11.30899, 2.045444, 10.603683], [4.928711, 3.215129, 10.608049], [4.349671, 7.269251, 10.620278], [9.562114, -0.280875, 10.589429], [8.985041, 3.777256, 10.603619], [4.635622, 5.274712, 8.538467], [1.150555, 0.553362, 8.540011], [9.243317, 1.756124, 8.539348], [2.896489, 2.913289, 8.61229], [11.05672, 4.072719, 8.546742], [9.626749, -0.336468, 6.559238], [9.045783, 3.842792, 6.561591], [2.548095, 4.890215, 6.558065], [4.869547, 3.25673, 6.563702], [4.346496, 7.272647, 6.284972], [5.217821, 1.183006, 16.878907], [10.999975, 7.064244, 17.161449], [8.247781, 1.197949, 17.145862], [8.052801, 4.066343, 17.165809], [8.128315, 6.872941, 17.151552], [6.673873, 2.617694, 19.175], [9.572805, -0.259407, 19.224258], [6.669276, 8.464383, 19.188682], [9.599793, 5.509044, 19.156577], [6.647299, -0.261641, 19.174107], [5.802313, 2.927613, 0.027824], [5.80671, 5.824047, 0.030425], [2.904451, 0.031546, 0.050693], [11.015663, 6.98674, 21.211394], [5.795703, 0.025784, 0.030614], [7.267602, 4.410654, 2.094949], [7.28395, 7.261246, 2.092636], [4.319841, 1.5022, 2.093653], [7.23115, -1.452933, 2.086003], [4.344143, 7.280182, 2.020876], [8.701467, 5.829428, 4.348935], [5.785436, 0.104443, 4.076465], [5.87675, 2.942537, 4.076771], [5.719067, 5.822575, 4.073257], [2.905224, -0.052005, 4.069521], [7.216965, 1.518492, 14.636404], [6.668718, 5.530957, 14.927906], [3.208448, 0.821734, 14.641415], [8.463664, 7.875815, 14.636413], [10.683296, 6.051903, 14.667991], [6.373223, 7.515059, 12.668341], [8.67096, 5.8162, 12.661363], [5.210455, 1.175245, 12.601361], [7.578612, -0.574936, 12.668168], [6.960928, 3.540587, 12.670115], [5.506888, -0.858971, 10.609201], [10.736359, 6.115668, 10.603397], [7.254591, 1.467246, 10.625069], [6.659933, 5.524604, 10.589544], [3.177748, 0.872384, 10.608558], [7.537296, -0.529821, 8.540256], [6.954201, 3.455962, 8.541991], [6.342177, 7.562104, 8.540836], [8.700622, 5.817725, 8.611149], [5.250913, 1.169513, 8.55393], [6.72332, 5.46869, 6.557845], [3.242455, 0.939655, 6.559773], [5.449959, -0.913225, 6.55925], [10.674578, 6.161978, 6.561401], [7.247237, 1.466345, 6.287001]]}}, {"cell": "Σ5(100) twist boundary with one Sn", "site": "in place of one Ag, 0.1 Å from site 1, with like sites only 2.71 Å apart, 10 neighbours at 2.72–3.08 Å and the next at 3.68", "energy_from_the_grain_eV": -0.232, "k_mesh": [4, 4, 2], "energy_eV": -758823.8444263319, "stress_GPa": [[0.8113, -0.0315, -0.0289], [-0.0315, 0.8693, -0.0738], [-0.0289, -0.0738, -0.0037]], "total_site_moment_bohr_magnetons": 0.0, "start_made_by": "relaxation in the learned potential PET-OMat", "start_angstrom": {"symbols": ["Ag", "Ag", "Ag", "Ag", "Ag", "Ag", "Ag", "Ag", "Ag", "Ag", "Ag", "Ag", "Ag", "Ag", "Ag", "Ag", "Ag", "Ag", "Ag", "Ag", "Ag", "Ag", "Ag", "Ag", "Sn", "Ag", "Ag", "Ag", "Ag", "Ag", "Ag", "Ag", "Ag", "Ag", "Ag", "Ag", "Ag", "Ag", "Ag", "Ag", "Ag", "Ag", "Ag", "Ag", "Ag", "Ag", "Ag", "Ag", "Ag", "Ag", "Ag", "Ag", "Ag", "Ag", "Ag", "Ag", "Ag", "Ag", "Ag", "Ag", "Ag", "Ag", "Ag", "Ag", "Ag", "Ag", "Ag", "Ag", "Ag", "Ag", "Ag", "Ag", "Ag", "Ag", "Ag", "Ag", "Ag", "Ag", "Ag", "Ag", "Ag", "Ag", "Ag", "Ag", "Ag", "Ag", "Ag", "Ag", "Ag", "Ag", "Ag", "Ag", "Ag", "Ag", "Ag", "Ag", "Ag", "Ag", "Ag", "Ag"], "cell": [[8.707596, -2.902532, 0.0], [2.902532, 8.707596, 0.0], [2.322026, 1.161013, 21.199068]], "positions": [[11.005725, 4.069795, 16.884652], [5.178878, 4.134175, 17.162427], [5.267719, 6.954716, 17.16757], [2.203528, 1.127688, 17.14021], [11.005781, 1.076463, 17.149752], [12.427529, 5.470399, 19.13942], [6.647923, 5.501183, 19.208264], [9.560567, 2.628542, 19.14375], [3.761885, 2.572693, 19.129184], [3.700895, 5.518744, 19.140901], [-0.0384, -0.021571, 0.00081], [8.674107, -0.02329, 0.005854], [8.672587, 2.883689, 0.016872], [5.170205, 4.045067, 21.186631], [2.856665, 5.785697, 0.002159], [1.410709, 1.453436, 2.07682], [10.155179, 1.382127, 2.084861], [10.104956, 4.353084, 2.054262], [4.302969, 4.318136, 2.047453], [7.199015, 1.4088, 2.004106], [2.87458, 2.889101, 4.340821], [2.904997, 5.840141, 4.058403], [11.640525, 5.756091, 4.050997], [8.542886, -0.123976, 4.118014], [8.682775, 2.78171, 4.12851], [4.315748, 7.370911, 14.676013], [9.580347, -0.251924, 14.940983], [9.073634, 3.77779, 14.664703], [11.399671, 2.132684, 14.683354], [4.900994, 3.182901, 14.656204], [9.312895, 1.757782, 12.691471], [2.887937, 2.961364, 12.677906], [11.05197, 4.113017, 12.616635], [4.70025, 5.27603, 12.689552], [12.798319, 6.47795, 12.686311], [11.347198, 2.089084, 10.618632], [4.964163, 3.254801, 10.623984], [4.387468, 7.316378, 10.638994], [9.599389, -0.235814, 10.60724], [9.020672, 3.822595, 10.620337], [4.676051, 5.317136, 8.565311], [1.195458, 0.602161, 8.547378], [9.28455, 1.813877, 8.563282], [2.93774, 2.948416, 8.626906], [11.096383, 4.135523, 8.563776], [9.678567, -0.264946, 6.582254], [9.106278, 3.914688, 6.566822], [2.6093, 4.942055, 6.597171], [4.89937, 3.30897, 6.565984], [4.361243, 7.30032, 6.294109], [5.200254, 1.167099, 16.882351], [10.983338, 7.036625, 17.163141], [8.170244, 1.152525, 17.166282], [8.012141, 4.031042, 17.141915], [8.103881, 6.881871, 17.149782], [6.619846, 2.572833, 19.138946], [9.547269, -0.303328, 19.206823], [6.658944, 8.43375, 19.140452], [9.570224, 5.475707, 19.131558], [6.605636, -0.281508, 19.139179], [5.76822, 2.886835, 0.005588], [5.784509, 5.791497, -0.001138], [2.864791, -0.009086, 0.013796], [10.984583, 6.945413, 21.185347], [5.753159, -0.01113, 0.002188], [7.232088, 4.385491, 2.072683], [7.244859, 7.23353, 2.074269], [4.260266, 1.461881, 2.059698], [7.185583, -1.505324, 2.059656], [4.329664, 7.233182, 1.998739], [8.68808, 5.891499, 4.347951], [5.709323, 0.084739, 4.069865], [5.784442, 2.906523, 4.0405], [5.702511, 5.790317, 4.081297], [2.854744, -0.075774, 4.067731], [7.219241, 1.567999, 14.67384], [6.678924, 5.550936, 14.941558], [3.268182, 0.874807, 14.665225], [8.497923, 7.93739, 14.683017], [10.705923, 6.085813, 14.657344], [6.410005, 7.560251, 12.696087], [8.695255, 5.863243, 12.675809], [5.246664, 1.207838, 12.617331], [7.601852, -0.526924, 12.68855], [6.993618, 3.575534, 12.68278], [5.537926, -0.818919, 10.618476], [10.773483, 6.163957, 10.621879], [7.287965, 1.511232, 10.637246], [6.696297, 5.568822, 10.606474], [3.214031, 0.914309, 10.624596], [7.579348, -0.482885, 8.565628], [6.988791, 3.502978, 8.552773], [6.37256, 7.609868, 8.553222], [8.744082, 5.856221, 8.61998], [5.27893, 1.212884, 8.564939], [6.74823, 5.526428, 6.57334], [3.288006, 0.970938, 6.54114], [5.492508, -0.880267, 6.585734], [10.733961, 6.251039, 6.552164], [7.225989, 1.465919, 6.341761]]}, "relaxed_by_dft_angstrom": {"symbols": ["Ag", "Ag", "Ag", "Ag", "Ag", "Ag", "Ag", "Ag", "Ag", "Ag", "Ag", "Ag", "Ag", "Ag", "Ag", "Ag", "Ag", "Ag", "Ag", "Ag", "Ag", "Ag", "Ag", "Ag", "Sn", "Ag", "Ag", "Ag", "Ag", "Ag", "Ag", "Ag", "Ag", "Ag", "Ag", "Ag", "Ag", "Ag", "Ag", "Ag", "Ag", "Ag", "Ag", "Ag", "Ag", "Ag", "Ag", "Ag", "Ag", "Ag", "Ag", "Ag", "Ag", "Ag", "Ag", "Ag", "Ag", "Ag", "Ag", "Ag", "Ag", "Ag", "Ag", "Ag", "Ag", "Ag", "Ag", "Ag", "Ag", "Ag", "Ag", "Ag", "Ag", "Ag", "Ag", "Ag", "Ag", "Ag", "Ag", "Ag", "Ag", "Ag", "Ag", "Ag", "Ag", "Ag", "Ag", "Ag", "Ag", "Ag", "Ag", "Ag", "Ag", "Ag", "Ag", "Ag", "Ag", "Ag", "Ag", "Ag"], "cell": [[8.707596, -2.902532, 0.0], [2.902532, 8.707596, 0.0], [2.322026, 1.161013, 21.199068]], "positions": [[11.006137, 4.07184, 16.87713], [5.175218, 4.133157, 17.15799], [5.266163, 6.958856, 17.163019], [2.208042, 1.125908, 17.138047], [11.004508, 1.080089, 17.144724], [12.427628, 5.471068, 19.133809], [6.645595, 5.501175, 19.204147], [9.557247, 2.628283, 19.137473], [3.75651, 2.570752, 19.123935], [3.700528, 5.517558, 19.134011], [-0.037465, -0.024187, -0.002116], [8.67305, -0.022513, 0.003946], [8.672327, 2.884127, 0.008989], [5.165528, 4.043269, 21.184816], [2.85329, 5.781784, 0.000145], [1.417012, 1.450847, 2.07569], [10.148896, 1.385062, 2.089004], [10.108617, 4.352433, 2.051709], [4.302667, 4.313362, 2.042106], [7.204027, 1.41406, 2.003298], [2.883321, 2.882593, 4.347182], [2.90821, 5.832505, 4.052971], [11.641502, 5.762999, 4.054578], [8.555501, -0.106953, 4.110319], [8.687009, 2.811772, 4.132724], [4.319892, 7.369899, 14.675867], [9.580713, -0.25478, 14.947913], [9.069979, 3.78043, 14.664076], [11.397688, 2.130785, 14.682044], [4.900297, 3.18491, 14.658349], [9.31332, 1.757707, 12.694821], [2.889225, 2.958575, 12.67694], [11.05296, 4.114937, 12.613925], [4.699754, 5.278299, 12.691739], [12.798347, 6.476772, 12.689116], [11.347394, 2.089189, 10.624416], [4.962715, 3.254749, 10.628713], [4.388729, 7.318887, 10.640356], [9.597347, -0.236913, 10.614621], [9.018631, 3.820227, 10.623567], [4.670073, 5.317249, 8.569998], [1.196181, 0.603065, 8.552451], [9.285125, 1.808177, 8.56571], [2.93218, 2.950299, 8.63208], [11.094762, 4.134331, 8.569345], [9.675748, -0.271754, 6.578988], [9.088697, 3.910772, 6.588137], [2.606448, 4.945525, 6.594143], [4.900306, 3.314227, 6.564906], [4.360552, 7.299313, 6.290064], [5.201042, 1.169274, 16.874945], [10.982059, 7.035155, 17.159635], [8.165886, 1.156339, 17.161783], [8.013444, 4.033963, 17.137752], [8.103346, 6.890964, 17.150648], [6.613549, 2.577383, 19.133181], [9.547098, -0.302817, 19.201617], [6.66049, 8.429665, 19.140106], [9.567883, 5.478301, 19.12505], [6.61067, -0.275983, 19.13508], [5.76797, 2.88626, 0.000385], [5.788288, 5.789159, -0.005396], [2.865926, -0.009727, 0.003856], [10.98639, 6.944423, 21.182959], [5.754263, -0.008059, -0.0008], [7.234508, 4.376205, 2.071172], [7.243039, 7.227955, 2.070168], [4.265047, 1.453859, 2.057222], [7.189488, -1.504393, 2.0587], [4.331544, 7.234051, 1.994669], [8.688581, 5.880458, 4.356356], [5.717685, 0.062765, 4.0662], [5.779825, 2.894661, 4.039766], [5.706609, 5.778191, 4.08125], [2.861508, -0.082129, 4.075258], [7.221743, 1.566533, 14.674352], [6.678554, 5.552746, 14.94959], [3.267069, 0.876466, 14.667867], [8.495847, 7.933899, 14.685621], [10.705685, 6.088603, 14.658407], [6.411097, 7.562496, 12.697917], [8.695381, 5.862749, 12.674023], [5.248111, 1.207764, 12.617739], [7.600008, -0.525184, 12.691788], [6.990759, 3.575086, 12.685512], [5.540628, -0.817214, 10.623003], [10.773496, 6.166813, 10.626601], [7.28906, 1.512263, 10.639525], [6.692444, 5.569078, 10.612142], [3.216437, 0.913451, 10.627483], [7.580346, -0.482544, 8.565504], [6.98456, 3.505941, 8.555895], [6.377146, 7.611153, 8.561787], [8.742093, 5.860297, 8.630742], [5.279017, 1.216588, 8.567934], [6.736778, 5.543698, 6.582309], [3.289108, 0.967987, 6.544704], [5.497197, -0.876225, 6.585476], [10.733752, 6.239634, 6.556194], [7.227488, 1.469289, 6.331898]]}}, {"cell": "Σ5(100) twist boundary with one Sn", "site": "in place of one Ag, 0.0 Å from site 3, with like sites only 2.85 Å apart, 12 neighbours at 2.87–3.08 Å and the next at 4.03", "energy_from_the_grain_eV": -0.017, "k_mesh": [4, 4, 2], "energy_eV": -758823.6260962912, "stress_GPa": [[0.861, -0.008, 0.0326], [-0.008, 0.9014, 0.0044], [0.0326, 0.0044, -0.0912]], "total_site_moment_bohr_magnetons": 0.0, "start_made_by": "relaxation in the learned potential PET-OMat", "start_angstrom": {"symbols": ["Ag", "Ag", "Ag", "Ag", "Ag", "Ag", "Ag", "Ag", "Ag", "Ag", "Ag", "Ag", "Ag", "Ag", "Ag", "Ag", "Ag", "Ag", "Ag", "Ag", "Ag", "Ag", "Ag", "Ag", "Ag", "Ag", "Ag", "Ag", "Ag", "Ag", "Ag", "Ag", "Ag", "Ag", "Ag", "Ag", "Ag", "Ag", "Ag", "Ag", "Ag", "Ag", "Ag", "Ag", "Ag", "Ag", "Ag", "Ag", "Ag", "Ag", "Ag", "Ag", "Ag", "Ag", "Ag", "Ag", "Ag", "Ag", "Ag", "Ag", "Ag", "Ag", "Ag", "Ag", "Ag", "Ag", "Ag", "Ag", "Ag", "Ag", "Ag", "Ag", "Ag", "Ag", "Ag", "Ag", "Ag", "Ag", "Ag", "Ag", "Ag", "Sn", "Ag", "Ag", "Ag", "Ag", "Ag", "Ag", "Ag", "Ag", "Ag", "Ag", "Ag", "Ag", "Ag", "Ag", "Ag", "Ag", "Ag", "Ag"], "cell": [[8.707596, -2.902532, 0.0], [2.902532, 8.707596, 0.0], [2.322026, 1.161013, 21.199068]], "positions": [[11.028085, 4.09057, 16.900854], [5.189461, 4.170818, 17.166977], [5.299222, 7.013653, 17.171958], [2.23311, 1.186076, 17.172751], [11.018091, 1.119969, 17.173798], [12.455576, 5.516889, 19.151924], [6.661379, 5.546677, 19.225298], [9.584895, 2.672578, 19.166418], [3.789689, 2.622125, 19.151003], [3.729022, 5.568365, 19.152606], [-0.011025, 0.031639, 0.020229], [8.707494, 0.028737, 0.020236], [8.70511, 2.937023, 0.036859], [5.206814, 4.089271, 21.20327], [2.881914, 5.837572, 0.020445], [1.459329, 1.511309, 2.085287], [10.18307, 1.460234, 2.085492], [10.119359, 4.407695, 2.086598], [4.32491, 4.353708, 2.076601], [7.244698, 1.477463, 2.013923], [2.895281, 2.926599, 4.337702], [2.879159, 5.912249, 4.067899], [11.67964, 5.84784, 4.067627], [8.619165, 0.018689, 4.063676], [8.706698, 2.853471, 4.06324], [4.291593, 7.324161, 14.681138], [9.572189, -0.26793, 14.952659], [9.073768, 3.660271, 14.724795], [11.407846, 2.080962, 14.68118], [4.883452, 3.134635, 14.679106], [9.303543, 1.705004, 12.683782], [2.871012, 2.914717, 12.672905], [11.05501, 4.052227, 12.616977], [4.682851, 5.220741, 12.678695], [12.77214, 6.442401, 12.68411], [11.331892, 2.035852, 10.603345], [4.933849, 3.19861, 10.600712], [4.351927, 7.270786, 10.612557], [9.572505, -0.27304, 10.589695], [9.0076, 3.744253, 10.577337], [4.640654, 5.266641, 8.528328], [1.153171, 0.559319, 8.529169], [9.255437, 1.752088, 8.528139], [2.89995, 2.91248, 8.601003], [11.068411, 4.06977, 8.537402], [9.628176, -0.333605, 6.54589], [9.054069, 3.840483, 6.553581], [2.556739, 4.889583, 6.548198], [4.874463, 3.253906, 6.551886], [4.346346, 7.271734, 6.27628], [5.210498, 1.184258, 16.898314], [11.009102, 7.080909, 17.170184], [8.192736, 1.212489, 17.16813], [8.036867, 4.087129, 17.184994], [8.130445, 6.917062, 17.185987], [6.640186, 2.61207, 19.152974], [9.565472, -0.254205, 19.224524], [6.684502, 8.47981, 19.165645], [9.603694, 5.522177, 19.156608], [6.635043, -0.236599, 19.154124], [5.793577, 2.932893, 0.01892], [5.805854, 5.833007, 0.017937], [2.896956, 0.033766, 0.036636], [11.014493, 6.992696, 21.20336], [5.782198, 0.033267, 0.021378], [7.264259, 4.414196, 2.084697], [7.279994, 7.262827, 2.086092], [4.31338, 1.502873, 2.086846], [7.226231, -1.450422, 2.077279], [4.342491, 7.280836, 2.015613], [8.699875, 5.83041, 4.341615], [5.782708, 0.104935, 4.069407], [5.874377, 2.941887, 4.064217], [5.715735, 5.819807, 4.069288], [2.902716, -0.053656, 4.062866], [7.196543, 1.504735, 14.676335], [6.62884, 5.515235, 14.99987], [3.224566, 0.844016, 14.680605], [8.450758, 7.936568, 14.704177], [10.68537, 6.047476, 14.697315], [6.341028, 7.550026, 12.681179], [8.646261, 5.815818, 12.680609], [5.209291, 1.176354, 12.612273], [7.596188, -0.545712, 12.688551], [6.958798, 3.491222, 12.684534], [5.498848, -0.830194, 10.573855], [10.762578, 6.124378, 10.582888], [7.261026, 1.461251, 10.618599], [6.639219, 5.512892, 10.561256], [3.171534, 0.879357, 10.601004], [7.543883, -0.523495, 8.528371], [6.961612, 3.44704, 8.53006], [6.335161, 7.563371, 8.526511], [8.705907, 5.815427, 8.598009], [5.2513, 1.171404, 8.536821], [6.728241, 5.466067, 6.552085], [3.240922, 0.940137, 6.54904], [5.45078, -0.913345, 6.553112], [10.676174, 6.162658, 6.556209], [7.251118, 1.467621, 6.275072]]}, "relaxed_by_dft_angstrom": {"symbols": ["Ag", "Ag", "Ag", "Ag", "Ag", "Ag", "Ag", "Ag", "Ag", "Ag", "Ag", "Ag", "Ag", "Ag", "Ag", "Ag", "Ag", "Ag", "Ag", "Ag", "Ag", "Ag", "Ag", "Ag", "Ag", "Ag", "Ag", "Ag", "Ag", "Ag", "Ag", "Ag", "Ag", "Ag", "Ag", "Ag", "Ag", "Ag", "Ag", "Ag", "Ag", "Ag", "Ag", "Ag", "Ag", "Ag", "Ag", "Ag", "Ag", "Ag", "Ag", "Ag", "Ag", "Ag", "Ag", "Ag", "Ag", "Ag", "Ag", "Ag", "Ag", "Ag", "Ag", "Ag", "Ag", "Ag", "Ag", "Ag", "Ag", "Ag", "Ag", "Ag", "Ag", "Ag", "Ag", "Ag", "Ag", "Ag", "Ag", "Ag", "Ag", "Sn", "Ag", "Ag", "Ag", "Ag", "Ag", "Ag", "Ag", "Ag", "Ag", "Ag", "Ag", "Ag", "Ag", "Ag", "Ag", "Ag", "Ag", "Ag"], "cell": [[8.707596, -2.902532, 0.0], [2.902532, 8.707596, 0.0], [2.322026, 1.161013, 21.199068]], "positions": [[11.030071, 4.091652, 16.898981], [5.188324, 4.167708, 17.166565], [5.294715, 7.015517, 17.173056], [2.238722, 1.187154, 17.176584], [11.01911, 1.121945, 17.178941], [12.454712, 5.518711, 19.155601], [6.659852, 5.54575, 19.229749], [9.584407, 2.670499, 19.172151], [3.789815, 2.62272, 19.154532], [3.731391, 5.566976, 19.156155], [-0.01044, 0.032553, 0.022427], [8.708921, 0.026097, 0.02214], [8.70579, 2.935269, 0.03407], [5.204419, 4.09044, 21.208091], [2.878735, 5.83732, 0.022739], [1.461176, 1.508692, 2.085744], [10.17888, 1.457311, 2.088003], [10.119239, 4.405325, 2.086786], [4.322996, 4.355079, 2.073808], [7.246062, 1.477071, 2.012587], [2.893931, 2.927305, 4.344301], [2.877182, 5.906601, 4.067081], [11.676397, 5.844672, 4.063061], [8.618424, 0.010523, 4.066293], [8.70575, 2.851088, 4.063997], [4.298808, 7.318078, 14.68189], [9.576941, -0.265903, 14.96626], [9.072868, 3.679248, 14.722521], [11.399408, 2.07873, 14.687688], [4.878494, 3.139782, 14.68471], [9.301122, 1.705847, 12.688673], [2.872279, 2.913823, 12.66896], [11.055628, 4.054292, 12.613955], [4.669507, 5.223113, 12.678642], [12.773574, 6.440073, 12.684991], [11.325169, 2.036855, 10.596507], [4.934349, 3.205916, 10.593247], [4.355937, 7.270586, 10.609106], [9.569778, -0.277893, 10.588134], [9.003983, 3.753314, 10.582872], [4.645096, 5.26227, 8.519584], [1.148929, 0.56381, 8.524263], [9.259844, 1.756054, 8.524829], [2.898365, 2.911544, 8.597797], [11.070418, 4.076499, 8.535877], [9.626892, -0.322051, 6.542921], [9.067103, 3.836146, 6.542678], [2.569779, 4.893056, 6.546573], [4.878592, 3.239157, 6.550145], [4.347071, 7.271958, 6.262724], [5.210172, 1.183916, 16.898208], [11.008607, 7.080687, 17.174277], [8.188735, 1.212499, 17.172059], [8.039064, 4.085822, 17.182854], [8.12769, 6.924799, 17.188484], [6.63873, 2.61605, 19.157708], [9.565175, -0.253297, 19.232268], [6.681764, 8.477712, 19.174569], [9.599883, 5.521533, 19.156462], [6.636068, -0.234892, 19.159881], [5.793128, 2.932642, 0.020291], [5.805093, 5.831293, 0.01883], [2.897807, 0.034777, 0.035686], [11.012919, 6.991535, 21.204691], [5.780781, 0.036486, 0.023619], [7.265186, 4.411213, 2.082063], [7.277695, 7.26317, 2.083895], [4.313148, 1.504812, 2.08733], [7.22586, -1.450117, 2.072944], [4.341903, 7.282292, 2.011911], [8.701379, 5.828693, 4.342943], [5.782382, 0.102859, 4.065531], [5.870564, 2.945066, 4.063842], [5.717563, 5.821417, 4.064557], [2.90418, -0.049359, 4.062011], [7.200442, 1.512365, 14.682797], [6.629598, 5.518539, 15.005915], [3.224266, 0.841131, 14.686424], [8.454569, 7.933666, 14.707285], [10.704005, 6.057251, 14.704432], [6.346316, 7.546098, 12.681396], [8.655608, 5.810008, 12.707543], [5.210762, 1.182321, 12.60916], [7.592082, -0.542801, 12.691357], [6.9536, 3.49291, 12.682524], [5.496829, -0.844687, 10.582518], [10.751371, 6.126111, 10.589039], [7.260906, 1.460774, 10.615508], [6.64636, 5.512171, 10.567059], [3.175538, 0.875974, 10.595584], [7.538085, -0.524014, 8.523965], [6.96723, 3.445478, 8.524238], [6.33595, 7.554677, 8.519214], [8.704449, 5.814186, 8.586228], [5.245767, 1.163959, 8.535867], [6.72576, 5.455651, 6.537639], [3.234118, 0.93531, 6.545349], [5.447394, -0.910703, 6.541019], [10.68256, 6.169492, 6.54467], [7.250517, 1.466238, 6.264879]]}}, {"cell": "Σ5(100) twist boundary with one Sn", "site": "interstitial, with the grains slid, 11 neighbours at 2.65–3.45 Å and the next at 3.97", "energy_from_the_grain_eV": 0.299, "k_mesh": [4, 4, 2], "energy_eV": -766427.1906562487, "stress_GPa": [[-0.6444, -0.0639, -0.123], [-0.0639, -0.4246, -0.0709], [-0.123, -0.0709, -0.8205]], "total_site_moment_bohr_magnetons": 0.0, "start_made_by": "relaxation in the learned potential PET-OMat", "start_angstrom": {"symbols": ["Ag", "Ag", "Ag", "Ag", "Ag", "Ag", "Ag", "Ag", "Ag", "Ag", "Ag", "Ag", "Ag", "Ag", "Ag", "Ag", "Ag", "Ag", "Ag", "Ag", "Ag", "Ag", "Ag", "Ag", "Ag", "Ag", "Ag", "Ag", "Ag", "Ag", "Ag", "Ag", "Ag", "Ag", "Ag", "Ag", "Ag", "Ag", "Ag", "Ag", "Ag", "Ag", "Ag", "Ag", "Ag", "Ag", "Ag", "Ag", "Ag", "Ag", "Ag", "Ag", "Ag", "Ag", "Ag", "Ag", "Ag", "Ag", "Ag", "Ag", "Ag", "Ag", "Ag", "Ag", "Ag", "Ag", "Ag", "Ag", "Ag", "Ag", "Ag", "Ag", "Ag", "Ag", "Ag", "Ag", "Ag", "Ag", "Ag", "Ag", "Ag", "Ag", "Ag", "Ag", "Ag", "Ag", "Ag", "Ag", "Ag", "Ag", "Ag", "Ag", "Ag", "Ag", "Ag", "Ag", "Ag", "Ag", "Ag", "Ag", "Sn"], "cell": [[8.707596, -2.902532, 0.0], [2.902532, 8.707596, 0.0], [2.322026, 1.161013, 21.199068]], "positions": [[10.462724, 3.814054, 17.110903], [4.751616, 4.218532, 17.141568], [4.424163, 6.95996, 17.286901], [2.204371, 1.182884, 17.067065], [10.706049, 1.047196, 17.207946], [12.121412, 5.375943, 19.48003], [6.379773, 5.425402, 19.091362], [9.144747, 2.467703, 19.206776], [3.50823, 2.49541, 19.205275], [3.337102, 5.39305, 19.304276], [-0.300002, -0.103235, 0.140129], [8.357455, -0.133084, 0.096851], [8.285991, 2.748656, 0.127616], [4.880171, 3.934981, 21.245345], [2.57458, 5.620434, 0.106038], [1.097813, 1.360226, 2.156715], [9.788595, 1.273627, 2.137311], [9.755926, 4.239231, 2.043573], [4.001797, 4.21314, 2.133264], [6.896487, 1.288759, 2.096318], [2.627178, 2.824788, 4.22615], [2.452157, 5.722167, 4.045615], [11.287051, 5.589975, 4.047889], [8.244766, -0.201301, 4.292661], [8.331138, 2.786653, 4.082502], [4.648978, 7.502559, 14.598567], [9.794327, -0.128007, 14.821628], [9.307397, 3.925011, 14.586166], [11.697526, 2.257197, 14.846127], [5.242948, 3.334707, 14.58829], [9.645366, 1.909134, 12.652528], [3.179109, 3.130008, 12.641652], [11.347188, 4.231929, 12.611134], [4.911606, 5.409487, 12.598273], [13.069995, 6.616442, 12.614225], [11.623489, 2.225709, 10.554073], [5.248421, 3.390781, 10.566809], [4.672323, 7.470563, 10.593166], [9.903149, -0.084689, 10.565435], [9.328998, 3.968132, 10.598178], [4.974091, 5.466558, 8.588792], [1.522791, 0.761263, 8.519618], [9.592309, 1.979953, 8.497571], [3.222156, 3.060213, 8.557231], [11.346095, 4.267717, 8.531846], [9.887046, -0.073444, 6.560893], [9.43054, 4.010322, 6.354086], [2.979274, 5.049067, 6.574618], [5.276561, 3.487974, 6.611066], [4.586745, 7.423578, 6.442445], [5.266547, 1.498322, 16.809906], [11.144171, 6.714796, 17.332197], [7.957208, 0.73973, 17.122527], [7.469775, 3.502884, 16.836006], [8.774184, 5.897336, 16.522834], [6.329436, 2.489241, 19.201665], [9.331726, -0.4206, 19.307505], [6.278553, 8.32095, 19.273613], [9.243898, 5.349878, 19.223437], [6.271573, -0.465938, 19.056439], [5.421736, 2.790349, 0.050891], [5.452694, 5.664325, 0.023357], [2.576659, -0.151377, 0.048134], [10.61788, 6.888822, 21.271225], [5.425831, -0.140259, 0.04237], [6.862722, 4.261627, 2.144545], [6.878667, 7.086529, 2.146382], [3.963888, 1.325317, 2.060272], [6.886076, -1.572712, 2.117581], [4.043209, 7.089442, 2.088212], [8.428608, 5.719905, 4.215204], [5.353557, -0.093263, 4.068098], [5.483931, 2.680619, 4.080197], [5.340915, 5.599373, 4.307608], [2.52638, -0.115032, 4.101141], [7.569471, 1.718828, 14.587816], [6.834199, 5.613149, 14.631696], [3.489492, 1.122334, 14.575335], [8.903355, 8.11768, 14.696131], [11.056984, 6.214145, 14.640241], [6.719825, 7.729762, 12.630386], [9.018232, 6.026386, 12.637296], [5.542689, 1.343162, 12.574641], [7.889979, -0.375853, 12.61914], [7.281591, 3.699044, 12.567118], [5.836543, -0.677386, 10.575934], [11.065156, 6.293989, 10.579278], [7.594025, 1.660502, 10.583597], [6.996669, 5.725839, 10.58056], [3.508101, 1.066244, 10.599555], [7.8798, -0.347849, 8.58545], [7.330319, 3.671433, 8.529833], [6.693708, 7.783036, 8.519182], [9.032201, 5.965475, 8.569288], [5.546028, 1.360934, 8.543497], [6.9939, 5.736961, 6.566313], [3.634228, 1.10846, 6.363018], [5.883625, -0.755709, 6.593171], [11.077368, 6.382449, 6.590545], [7.483362, 1.623479, 6.435351], [6.886969, 7.754397, 16.595311]]}, "relaxed_by_dft_angstrom": {"symbols": ["Ag", "Ag", "Ag", "Ag", "Ag", "Ag", "Ag", "Ag", "Ag", "Ag", "Ag", "Ag", "Ag", "Ag", "Ag", "Ag", "Ag", "Ag", "Ag", "Ag", "Ag", "Ag", "Ag", "Ag", "Ag", "Ag", "Ag", "Ag", "Ag", "Ag", "Ag", "Ag", "Ag", "Ag", "Ag", "Ag", "Ag", "Ag", "Ag", "Ag", "Ag", "Ag", "Ag", "Ag", "Ag", "Ag", "Ag", "Ag", "Ag", "Ag", "Ag", "Ag", "Ag", "Ag", "Ag", "Ag", "Ag", "Ag", "Ag", "Ag", "Ag", "Ag", "Ag", "Ag", "Ag", "Ag", "Ag", "Ag", "Ag", "Ag", "Ag", "Ag", "Ag", "Ag", "Ag", "Ag", "Ag", "Ag", "Ag", "Ag", "Ag", "Ag", "Ag", "Ag", "Ag", "Ag", "Ag", "Ag", "Ag", "Ag", "Ag", "Ag", "Ag", "Ag", "Ag", "Ag", "Ag", "Ag", "Ag", "Ag", "Sn"], "cell": [[8.707596, -2.902532, 0.0], [2.902532, 8.707596, 0.0], [2.322026, 1.161013, 21.199068]], "positions": [[10.462724, 3.814054, 17.110903], [4.751616, 4.218532, 17.141568], [4.424163, 6.95996, 17.286901], [2.204371, 1.182884, 17.067065], [10.706049, 1.047196, 17.207946], [12.121412, 5.375943, 19.48003], [6.379773, 5.425402, 19.091362], [9.144747, 2.467703, 19.206776], [3.50823, 2.49541, 19.205275], [3.337102, 5.39305, 19.304276], [-0.300002, -0.103235, 0.140129], [8.357455, -0.133084, 0.096851], [8.285991, 2.748656, 0.127616], [4.880171, 3.934981, 21.245345], [2.57458, 5.620434, 0.106038], [1.097813, 1.360226, 2.156715], [9.788595, 1.273627, 2.137311], [9.755926, 4.239231, 2.043573], [4.001797, 4.21314, 2.133264], [6.896487, 1.288759, 2.096318], [2.627178, 2.824788, 4.22615], [2.452157, 5.722167, 4.045615], [11.287051, 5.589975, 4.047889], [8.244766, -0.201301, 4.292661], [8.331138, 2.786653, 4.082502], [4.648978, 7.502559, 14.598567], [9.794327, -0.128007, 14.821628], [9.307397, 3.925011, 14.586166], [11.697526, 2.257197, 14.846127], [5.242948, 3.334707, 14.58829], [9.645366, 1.909134, 12.652528], [3.179109, 3.130008, 12.641652], [11.347188, 4.231929, 12.611134], [4.911606, 5.409487, 12.598273], [13.069995, 6.616442, 12.614225], [11.623489, 2.225709, 10.554073], [5.248421, 3.390781, 10.566809], [4.672323, 7.470563, 10.593166], [9.903149, -0.084689, 10.565435], [9.328998, 3.968132, 10.598178], [4.974091, 5.466558, 8.588792], [1.522791, 0.761263, 8.519618], [9.592309, 1.979953, 8.497571], [3.222156, 3.060213, 8.557231], [11.346095, 4.267717, 8.531846], [9.887046, -0.073444, 6.560893], [9.43054, 4.010322, 6.354086], [2.979274, 5.049067, 6.574618], [5.276561, 3.487974, 6.611066], [4.586745, 7.423578, 6.442445], [5.266547, 1.498322, 16.809906], [11.144171, 6.714796, 17.332197], [7.957208, 0.73973, 17.122527], [7.469775, 3.502884, 16.836006], [8.774184, 5.897336, 16.522834], [6.329436, 2.489241, 19.201665], [9.331726, -0.4206, 19.307505], [6.278553, 8.32095, 19.273613], [9.243898, 5.349878, 19.223437], [6.271573, -0.465938, 19.056439], [5.421736, 2.790349, 0.050891], [5.452694, 5.664325, 0.023357], [2.576659, -0.151377, 0.048134], [10.61788, 6.888822, 21.271225], [5.425831, -0.140259, 0.04237], [6.862722, 4.261627, 2.144545], [6.878667, 7.086529, 2.146382], [3.963888, 1.325317, 2.060272], [6.886076, -1.572712, 2.117581], [4.043209, 7.089442, 2.088212], [8.428608, 5.719905, 4.215204], [5.353557, -0.093263, 4.068098], [5.483931, 2.680619, 4.080197], [5.340915, 5.599373, 4.307608], [2.52638, -0.115032, 4.101141], [7.569471, 1.718828, 14.587816], [6.834199, 5.613149, 14.631696], [3.489492, 1.122334, 14.575335], [8.903355, 8.11768, 14.696131], [11.056984, 6.214145, 14.640241], [6.719825, 7.729762, 12.630386], [9.018232, 6.026386, 12.637296], [5.542689, 1.343162, 12.574641], [7.889979, -0.375853, 12.61914], [7.281591, 3.699044, 12.567118], [5.836543, -0.677386, 10.575934], [11.065156, 6.293989, 10.579278], [7.594025, 1.660502, 10.583597], [6.996669, 5.725839, 10.58056], [3.508101, 1.066244, 10.599555], [7.8798, -0.347849, 8.58545], [7.330319, 3.671433, 8.529833], [6.693708, 7.783036, 8.519182], [9.032201, 5.965475, 8.569288], [5.546028, 1.360934, 8.543497], [6.9939, 5.736961, 6.566313], [3.634228, 1.10846, 6.363018], [5.883625, -0.755709, 6.593171], [11.077368, 6.382449, 6.590545], [7.483362, 1.623479, 6.435351], [6.886969, 7.754397, 16.595311]]}}], "run_times": ["r²SCAN equation of state in the DFT code (1 atoms): 14 s on 16 vCPUs (Intel Xeon).", "vibrations with the learned potential PET-OMat (108 atoms): 63 s on 16 vCPUs (Intel Xeon).", "search for sites, and vibrations, with the learned potential PET-OMat, 4 runs (88 to 108 atoms): 82 to 249 s each on 16 vCPUs (AMD EPYC).", "r²SCAN relaxation, 16 runs (88 to 108 atoms): 86 to 777 s each on 16 vCPUs (AMD EPYC, Intel Xeon).", "search for the boundary's structure with the learned potential PET-OMat, 3 runs (88 to 100 atoms): 48 to 56 s each on 16 vCPUs (Intel Xeon)."]}